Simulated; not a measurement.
{"material": "Sc in Mo at 500 K", "family": "solutes at the grain boundaries of liners, plugs and other chip metals", "design": {"metal": "Mo", "solute": "Sc", "kelvin": 500}, "subject": "A solute's segregation to high-angle grain boundaries of a metal", "method": "The DFT code: r²SCAN with PAW at 420 eV and Gaussian smearing of 0.2 eV, extrapolated to none, with spin where the host is Co, and a starting spin on solutes that may keep one. One solute lies in a crystal of 96 to 128 atoms, or at one of three high-angle boundaries in a periodic bicrystal of 80 to 112. The learned potential PET-OMat (or PET-MAD, for Ti, and for O and F in Co, Mo and W) picks up to four sites at each, and DFT relaxes them. The boundaries' widths, the harmonic vibrations and the thermal expansion come from such a potential. White and Coghlan's isotherm combines the sites. Each energy is corrected, from DFT's stress, for the strain that the cell would release if the grain could swell or the boundary widen. The boundary's stiffness is the potential's.", "check_against_measurements": {"summary": "No usable free energy of one solute was found measured in any of these metals, so the checks are on others. On fourteen pairs in Cu, Ni, Al, Pt and Nb, the change between two solutes was 0.28 eV off, against 0.46 for predicting no change, and on ten in Fe it was 0.55 against 0.35, mostly since P and S were 1.1 and 0.7 eV too strong, with nearly every large change in the right direction. The measured values were about 0.6 of ours, so the error grows with the strength. Four pairs in hcp metals were checked, which is too few for a verdict. Ca and Y in Mg (−0.37 and −0.25 eV) were near the −0.32 and −0.27 that we derived from single boundaries' profiles (Mouhib 2024, whose own value from the peak is about −0.16, and Robson 2016). Co and Cr in Zr were too strong by 1.2 and 0.5 eV, against tracer diffusion's −0.07 and 0 (Corvalán Moya 2007), and the cause is unchecked. In an as-grown Ru film, which needn't be at equilibrium, one impurity that segregates in our calculation wasn't enriched at the boundaries (Wang and co-workers). Nothing checks the deepest site or the added volume, and the clean boundaries' energies, which the reports print, failed a check against hot metals, by threefold in W and Mo.", "properties": {"free energy of segregation to the boundaries": {"bar": "unchecked", "least_change_taken_as_resolved": "0.7 eV"}}, "failed": {"a clean boundary's energy": "an error in a change of 0.60 in the logarithm, against a bar of 0.30 and 0.50 for predicting no change"}}, "limits": "Three ordered boundaries stand for a polycrystal's. The sites fill independently, so solutes neither attract nor repel one another, beyond their own images 5 to 10 Å away. Whether the solute would dissolve or precipitate isn't tested. A site is set aside if the boundary rebuilds around it and stays so without the solute. In the small cell one grain can slide about 1 Å towards a solute. Such sites are kept, and their number is rough. A solute with no preference comes out near −0.05 eV, since the sites that are counted can make several monolayers. The boundaries in Ti, hcp Co and Au include twins or other boundaries of low energy, since some that are more general rebuild in the potential. r²SCAN in the DFT code gives hcp Co a fault of −75 mJ/m², against a measured 27 (Korner 1983), and magnetises Pd, which is held nonmagnetic here. The causes are unchecked. A solute with spin starts from one state in each cell, and no lower one is sought. In test cells of non-magnetic metals, of which only Cu's had a grain boundary, other starts lowered none by more than 0.13 eV, except Co in Au (0.7 eV). At the twist boundaries of Ti and hcp Co, the k-mesh lacks some of the cell's symmetry along its long axis, which the DFT code may warn of. The effect wasn't measured.", "values": [{"property": "volume that one dissolved atom adds", "value": 2.91, "unit": "Å³"}, {"property": "free energy of segregation to the boundaries", "value": -0.604, "unit": "eV"}, {"property": "segregation energy at the deepest site that was calculated", "value": -0.86, "unit": "eV"}], "free_energy_of_segregation_eV_by_kelvin": {"400": -0.587, "500": -0.604, "600": -0.618, "700": -0.628, "800": -0.636, "900": -0.645}, "report": "Mo is bcc here, with a = 3.151 Å and a bulk modulus of 271 GPa.\nIn the grain, Sc (in place of one Mo, 14 neighbours at 2.78–3.15 Å and the next at 4.46) changes the volume by +2.91 Å³, or +19% of one Mo atom's. The learned potential PET-OMat relaxed that cell, and r²SCAN's forces on it were too small to ask for a further step.\nThe energy to move one Sc from the grain to each site, without vibrations, so that a negative one attracts it. The learned potential PET-OMat picked and first relaxed these sites, and r²SCAN in the DFT code relaxed them further wherever its forces asked for that. A site's number names a place in that clean boundary, and is the same for every solute in this metal. Its count can take in other sites that are nearly alike.\n  Σ3(111) tilt, clean 2.05 J/m² at 0 K:\n    -0.56 eV, counted as 5.8 sites/nm² (in place of one Mo, 0.0 Å from site 3, 14 neighbours at 2.85–3.31 Å and the next at 4.45)\n    -0.47 eV, counted as 11.6 sites/nm² (in place of one Mo, 0.4 Å from site 2, 10 neighbours at 2.74–3.15 Å and the next at 3.37)\n    +0.06 eV, counted as 11.6 sites/nm² (in place of one Mo, 0.1 Å from site 4, 14 neighbours at 2.79–3.17 Å and the next at 4.44)\n  Σ5(310) tilt, clean 1.83 J/m² at 0 K:\n    -0.31 eV, counted as 6.4 sites/nm² (in place of one Mo, 0.1 Å from site 1, 14 neighbours at 2.70–3.33 Å and the next at 4.12)\n    -0.08 eV, counted as 12.7 sites/nm² (in place of one Mo, 0.2 Å from site 2, with like sites only 2.54 Å apart, 13 neighbours at 2.58–3.23 Å and the next at 3.78)\n    +0.16 eV, counted as 12.7 sites/nm² (in place of one Mo, 0.1 Å from site 3, 13 neighbours at 2.70–3.22 Å and the next at 3.84)\n  Σ5(210) tilt, clean 2.24 J/m² at 0 K:\n    -0.86 eV, counted as 4.5 sites/nm² (in place of one Mo, 0.2 Å from site 2, 16 neighbours at 2.89–3.58 Å and the next at 4.54)\n    -0.42 eV, counted as 4.5 sites/nm² (in place of one Mo, 0.2 Å from site 8, with like sites only 2.80 Å apart, 14 neighbours at 2.74–3.30 Å and the next at 4.18)\n    -0.42 eV, counted as 4.5 sites/nm² (in place of one Mo, 0.2 Å from site 7, 14 neighbours at 2.75–3.34 Å and the next at 4.04)\nTo the three boundaries together, at 500 K and a quarter of a monolayer, the free energy of segregation is -0.60 eV. It would be -0.49 without the vibrations and thermal expansion, which are the learned potential's, on the structures that it relaxed.", "cells": [{"cell": "clean grain", "k_mesh": [6, 6, 6], "energy_eV": -635852.1504372944, "stress_GPa": [[0.0661, 0.0, -0.0], [0.0, 0.0661, 0.0], [-0.0, 0.0, 0.0661]], "total_site_moment_bohr_magnetons": 0.0, "start_made_by": "the ideal lattice", "start_angstrom": {"symbols": ["Mo", "Mo", "Mo", "Mo", "Mo", "Mo", "Mo", "Mo", "Mo", "Mo", "Mo", "Mo", "Mo", "Mo", "Mo", "Mo", "Mo", "Mo", "Mo", "Mo", "Mo", "Mo", "Mo", "Mo", "Mo", "Mo", "Mo", "Mo", "Mo", "Mo", "Mo", "Mo", "Mo", "Mo", "Mo", "Mo", "Mo", "Mo", "Mo", "Mo", "Mo", "Mo", "Mo", "Mo", "Mo", "Mo", "Mo", "Mo", "Mo", "Mo", "Mo", "Mo", "Mo", "Mo", "Mo", "Mo", "Mo", "Mo", "Mo", "Mo", "Mo", "Mo", "Mo", "Mo", "Mo", "Mo", "Mo", "Mo", "Mo", "Mo", "Mo", "Mo", "Mo", "Mo", "Mo", "Mo", "Mo", "Mo", "Mo", "Mo", "Mo", "Mo", "Mo", "Mo", "Mo", "Mo", "Mo", "Mo", "Mo", "Mo", "Mo", "Mo", "Mo", "Mo", "Mo", "Mo", "Mo", "Mo", "Mo", "Mo", "Mo", "Mo", "Mo", "Mo", "Mo", "Mo", "Mo", "Mo", "Mo", "Mo", "Mo", "Mo", "Mo", "Mo", "Mo", "Mo", "Mo", "Mo", "Mo", "Mo", "Mo", "Mo", "Mo", "Mo", "Mo", "Mo", "Mo", "Mo"], "cell": [[12.6044, 0.0, 0.0], [0.0, 12.6044, 0.0], [0.0, 0.0, 12.6044]], "positions": [[0.0, 0.0, 0.0], [1.57555, 1.57555, 1.57555], [0.0, 0.0, 3.1511], [1.57555, 1.57555, 4.72665], [0.0, 0.0, 6.3022], [1.57555, 1.57555, 7.87775], [0.0, 0.0, 9.4533], [1.57555, 1.57555, 11.02885], [0.0, 3.1511, 0.0], [1.57555, 4.72665, 1.57555], [0.0, 3.1511, 3.1511], [1.57555, 4.72665, 4.72665], [0.0, 3.1511, 6.3022], [1.57555, 4.72665, 7.87775], [0.0, 3.1511, 9.4533], [1.57555, 4.72665, 11.02885], [0.0, 6.3022, 0.0], [1.57555, 7.87775, 1.57555], [0.0, 6.3022, 3.1511], [1.57555, 7.87775, 4.72665], [0.0, 6.3022, 6.3022], [1.57555, 7.87775, 7.87775], [0.0, 6.3022, 9.4533], [1.57555, 7.87775, 11.02885], [0.0, 9.4533, 0.0], [1.57555, 11.02885, 1.57555], [0.0, 9.4533, 3.1511], [1.57555, 11.02885, 4.72665], [0.0, 9.4533, 6.3022], [1.57555, 11.02885, 7.87775], [0.0, 9.4533, 9.4533], [1.57555, 11.02885, 11.02885], [3.1511, 0.0, 0.0], [4.72665, 1.57555, 1.57555], [3.1511, 0.0, 3.1511], [4.72665, 1.57555, 4.72665], [3.1511, 0.0, 6.3022], [4.72665, 1.57555, 7.87775], [3.1511, 0.0, 9.4533], [4.72665, 1.57555, 11.02885], [3.1511, 3.1511, 0.0], [4.72665, 4.72665, 1.57555], [3.1511, 3.1511, 3.1511], [4.72665, 4.72665, 4.72665], [3.1511, 3.1511, 6.3022], [4.72665, 4.72665, 7.87775], [3.1511, 3.1511, 9.4533], [4.72665, 4.72665, 11.02885], [3.1511, 6.3022, 0.0], [4.72665, 7.87775, 1.57555], [3.1511, 6.3022, 3.1511], [4.72665, 7.87775, 4.72665], [3.1511, 6.3022, 6.3022], [4.72665, 7.87775, 7.87775], [3.1511, 6.3022, 9.4533], [4.72665, 7.87775, 11.02885], [3.1511, 9.4533, 0.0], [4.72665, 11.02885, 1.57555], [3.1511, 9.4533, 3.1511], [4.72665, 11.02885, 4.72665], [3.1511, 9.4533, 6.3022], [4.72665, 11.02885, 7.87775], [3.1511, 9.4533, 9.4533], [4.72665, 11.02885, 11.02885], [6.3022, 0.0, 0.0], [7.87775, 1.57555, 1.57555], [6.3022, 0.0, 3.1511], [7.87775, 1.57555, 4.72665], [6.3022, 0.0, 6.3022], [7.87775, 1.57555, 7.87775], [6.3022, 0.0, 9.4533], [7.87775, 1.57555, 11.02885], [6.3022, 3.1511, 0.0], [7.87775, 4.72665, 1.57555], [6.3022, 3.1511, 3.1511], [7.87775, 4.72665, 4.72665], [6.3022, 3.1511, 6.3022], [7.87775, 4.72665, 7.87775], [6.3022, 3.1511, 9.4533], [7.87775, 4.72665, 11.02885], [6.3022, 6.3022, 0.0], [7.87775, 7.87775, 1.57555], [6.3022, 6.3022, 3.1511], [7.87775, 7.87775, 4.72665], [6.3022, 6.3022, 6.3022], [7.87775, 7.87775, 7.87775], [6.3022, 6.3022, 9.4533], [7.87775, 7.87775, 11.02885], [6.3022, 9.4533, 0.0], [7.87775, 11.02885, 1.57555], [6.3022, 9.4533, 3.1511], [7.87775, 11.02885, 4.72665], [6.3022, 9.4533, 6.3022], [7.87775, 11.02885, 7.87775], [6.3022, 9.4533, 9.4533], [7.87775, 11.02885, 11.02885], [9.4533, 0.0, 0.0], [11.02885, 1.57555, 1.57555], [9.4533, 0.0, 3.1511], [11.02885, 1.57555, 4.72665], [9.4533, 0.0, 6.3022], [11.02885, 1.57555, 7.87775], [9.4533, 0.0, 9.4533], [11.02885, 1.57555, 11.02885], [9.4533, 3.1511, 0.0], [11.02885, 4.72665, 1.57555], [9.4533, 3.1511, 3.1511], [11.02885, 4.72665, 4.72665], [9.4533, 3.1511, 6.3022], [11.02885, 4.72665, 7.87775], [9.4533, 3.1511, 9.4533], [11.02885, 4.72665, 11.02885], [9.4533, 6.3022, 0.0], [11.02885, 7.87775, 1.57555], [9.4533, 6.3022, 3.1511], [11.02885, 7.87775, 4.72665], [9.4533, 6.3022, 6.3022], [11.02885, 7.87775, 7.87775], [9.4533, 6.3022, 9.4533], [11.02885, 7.87775, 11.02885], [9.4533, 9.4533, 0.0], [11.02885, 11.02885, 1.57555], [9.4533, 9.4533, 3.1511], [11.02885, 11.02885, 4.72665], [9.4533, 9.4533, 6.3022], [11.02885, 11.02885, 7.87775], [9.4533, 9.4533, 9.4533], [11.02885, 11.02885, 11.02885]]}, "relaxed_by_dft_angstrom": {"symbols": ["Mo", "Mo", "Mo", "Mo", "Mo", "Mo", "Mo", "Mo", "Mo", "Mo", "Mo", "Mo", "Mo", "Mo", "Mo", "Mo", "Mo", "Mo", "Mo", "Mo", "Mo", "Mo", "Mo", "Mo", "Mo", "Mo", "Mo", "Mo", "Mo", "Mo", "Mo", "Mo", "Mo", "Mo", "Mo", "Mo", "Mo", "Mo", "Mo", "Mo", "Mo", "Mo", "Mo", "Mo", "Mo", "Mo", "Mo", "Mo", "Mo", "Mo", "Mo", "Mo", "Mo", "Mo", "Mo", "Mo", "Mo", "Mo", "Mo", "Mo", "Mo", "Mo", "Mo", "Mo", "Mo", "Mo", "Mo", "Mo", "Mo", "Mo", "Mo", "Mo", "Mo", "Mo", "Mo", "Mo", "Mo", "Mo", "Mo", "Mo", "Mo", "Mo", "Mo", "Mo", "Mo", "Mo", "Mo", "Mo", "Mo", "Mo", "Mo", "Mo", "Mo", "Mo", "Mo", "Mo", "Mo", "Mo", "Mo", "Mo", "Mo", "Mo", "Mo", "Mo", "Mo", "Mo", "Mo", "Mo", "Mo", "Mo", "Mo", "Mo", "Mo", "Mo", "Mo", "Mo", "Mo", "Mo", "Mo", "Mo", "Mo", "Mo", "Mo", "Mo", "Mo", "Mo", "Mo", "Mo"], "cell": [[12.6044, 0.0, 0.0], [0.0, 12.6044, 0.0], [0.0, 0.0, 12.6044]], "positions": [[0.0, 0.0, 0.0], [1.57555, 1.57555, 1.57555], [0.0, 0.0, 3.1511], [1.57555, 1.57555, 4.72665], [0.0, 0.0, 6.3022], [1.57555, 1.57555, 7.87775], [0.0, 0.0, 9.4533], [1.57555, 1.57555, 11.02885], [0.0, 3.1511, 0.0], [1.57555, 4.72665, 1.57555], [0.0, 3.1511, 3.1511], [1.57555, 4.72665, 4.72665], [0.0, 3.1511, 6.3022], [1.57555, 4.72665, 7.87775], [0.0, 3.1511, 9.4533], [1.57555, 4.72665, 11.02885], [0.0, 6.3022, 0.0], [1.57555, 7.87775, 1.57555], [0.0, 6.3022, 3.1511], [1.57555, 7.87775, 4.72665], [0.0, 6.3022, 6.3022], [1.57555, 7.87775, 7.87775], [0.0, 6.3022, 9.4533], [1.57555, 7.87775, 11.02885], [0.0, 9.4533, 0.0], [1.57555, 11.02885, 1.57555], [0.0, 9.4533, 3.1511], [1.57555, 11.02885, 4.72665], [0.0, 9.4533, 6.3022], [1.57555, 11.02885, 7.87775], [0.0, 9.4533, 9.4533], [1.57555, 11.02885, 11.02885], [3.1511, 0.0, 0.0], [4.72665, 1.57555, 1.57555], [3.1511, 0.0, 3.1511], [4.72665, 1.57555, 4.72665], [3.1511, 0.0, 6.3022], [4.72665, 1.57555, 7.87775], [3.1511, 0.0, 9.4533], [4.72665, 1.57555, 11.02885], [3.1511, 3.1511, 0.0], [4.72665, 4.72665, 1.57555], [3.1511, 3.1511, 3.1511], [4.72665, 4.72665, 4.72665], [3.1511, 3.1511, 6.3022], [4.72665, 4.72665, 7.87775], [3.1511, 3.1511, 9.4533], [4.72665, 4.72665, 11.02885], [3.1511, 6.3022, 0.0], [4.72665, 7.87775, 1.57555], [3.1511, 6.3022, 3.1511], [4.72665, 7.87775, 4.72665], [3.1511, 6.3022, 6.3022], [4.72665, 7.87775, 7.87775], [3.1511, 6.3022, 9.4533], [4.72665, 7.87775, 11.02885], [3.1511, 9.4533, 0.0], [4.72665, 11.02885, 1.57555], [3.1511, 9.4533, 3.1511], [4.72665, 11.02885, 4.72665], [3.1511, 9.4533, 6.3022], [4.72665, 11.02885, 7.87775], [3.1511, 9.4533, 9.4533], [4.72665, 11.02885, 11.02885], [6.3022, 0.0, 0.0], [7.87775, 1.57555, 1.57555], [6.3022, 0.0, 3.1511], [7.87775, 1.57555, 4.72665], [6.3022, 0.0, 6.3022], [7.87775, 1.57555, 7.87775], [6.3022, 0.0, 9.4533], [7.87775, 1.57555, 11.02885], [6.3022, 3.1511, 0.0], [7.87775, 4.72665, 1.57555], [6.3022, 3.1511, 3.1511], [7.87775, 4.72665, 4.72665], [6.3022, 3.1511, 6.3022], [7.87775, 4.72665, 7.87775], [6.3022, 3.1511, 9.4533], [7.87775, 4.72665, 11.02885], [6.3022, 6.3022, 0.0], [7.87775, 7.87775, 1.57555], [6.3022, 6.3022, 3.1511], [7.87775, 7.87775, 4.72665], [6.3022, 6.3022, 6.3022], [7.87775, 7.87775, 7.87775], [6.3022, 6.3022, 9.4533], [7.87775, 7.87775, 11.02885], [6.3022, 9.4533, 0.0], [7.87775, 11.02885, 1.57555], [6.3022, 9.4533, 3.1511], [7.87775, 11.02885, 4.72665], [6.3022, 9.4533, 6.3022], [7.87775, 11.02885, 7.87775], [6.3022, 9.4533, 9.4533], [7.87775, 11.02885, 11.02885], [9.4533, 0.0, 0.0], [11.02885, 1.57555, 1.57555], [9.4533, 0.0, 3.1511], [11.02885, 1.57555, 4.72665], [9.4533, 0.0, 6.3022], [11.02885, 1.57555, 7.87775], [9.4533, 0.0, 9.4533], [11.02885, 1.57555, 11.02885], [9.4533, 3.1511, 0.0], [11.02885, 4.72665, 1.57555], [9.4533, 3.1511, 3.1511], [11.02885, 4.72665, 4.72665], [9.4533, 3.1511, 6.3022], [11.02885, 4.72665, 7.87775], [9.4533, 3.1511, 9.4533], [11.02885, 4.72665, 11.02885], [9.4533, 6.3022, 0.0], [11.02885, 7.87775, 1.57555], [9.4533, 6.3022, 3.1511], [11.02885, 7.87775, 4.72665], [9.4533, 6.3022, 6.3022], [11.02885, 7.87775, 7.87775], [9.4533, 6.3022, 9.4533], [11.02885, 7.87775, 11.02885], [9.4533, 9.4533, 0.0], [11.02885, 11.02885, 1.57555], [9.4533, 9.4533, 3.1511], [11.02885, 11.02885, 4.72665], [9.4533, 9.4533, 6.3022], [11.02885, 11.02885, 7.87775], [9.4533, 9.4533, 9.4533], [11.02885, 11.02885, 11.02885]]}}, {"cell": "grain with one Sc", "site": "in place of one Mo, 14 neighbours at 2.78–3.15 Å and the next at 4.46", "energy_from_the_grain_eV": 0.0, "k_mesh": [6, 6, 6], "energy_eV": -633025.2004297058, "stress_GPa": [[-0.3274, -0.0, -0.0], [-0.0, -0.3274, -0.0], [-0.0, -0.0, -0.3274]], "total_site_moment_bohr_magnetons": 0.0, "start_made_by": "relaxation in the learned potential PET-OMat", "start_angstrom": {"symbols": ["Sc", "Mo", "Mo", "Mo", "Mo", "Mo", "Mo", "Mo", "Mo", "Mo", "Mo", "Mo", "Mo", "Mo", "Mo", "Mo", "Mo", "Mo", "Mo", "Mo", "Mo", "Mo", "Mo", "Mo", "Mo", "Mo", "Mo", "Mo", "Mo", "Mo", "Mo", "Mo", "Mo", "Mo", "Mo", "Mo", "Mo", "Mo", "Mo", "Mo", "Mo", "Mo", "Mo", "Mo", "Mo", "Mo", "Mo", "Mo", "Mo", "Mo", "Mo", "Mo", "Mo", "Mo", "Mo", "Mo", "Mo", "Mo", "Mo", "Mo", "Mo", "Mo", "Mo", "Mo", "Mo", "Mo", "Mo", "Mo", "Mo", "Mo", "Mo", "Mo", "Mo", "Mo", "Mo", "Mo", "Mo", "Mo", "Mo", "Mo", "Mo", "Mo", "Mo", "Mo", "Mo", "Mo", "Mo", "Mo", "Mo", "Mo", "Mo", "Mo", "Mo", "Mo", "Mo", "Mo", "Mo", "Mo", "Mo", "Mo", "Mo", "Mo", "Mo", "Mo", "Mo", "Mo", "Mo", "Mo", "Mo", "Mo", "Mo", "Mo", "Mo", "Mo", "Mo", "Mo", "Mo", "Mo", "Mo", "Mo", "Mo", "Mo", "Mo", "Mo", "Mo", "Mo", "Mo", "Mo"], "cell": [[12.6044, 0.0, 0.0], [0.0, 12.6044, 0.0], [0.0, 0.0, 12.6044]], "positions": [[0.000457, 0.001355, 0.004553], [1.604409, 1.605307, 1.608504], [0.000457, 0.001355, 3.154507], [1.576155, 1.577054, 4.739281], [0.000457, 0.001355, 6.306753], [1.576155, 1.577054, 7.874224], [0.000457, 0.001355, 9.458998], [1.604409, 1.605307, 11.005001], [0.000457, 3.15131, 0.004553], [1.576155, 4.736084, 1.580251], [0.000457, 3.156755, 3.159953], [1.576262, 4.728325, 4.731522], [0.000457, 3.152798, 6.306753], [1.576262, 4.728325, 7.881983], [0.000457, 3.156755, 9.453553], [1.576155, 4.736084, 11.033255], [0.000457, 6.303555, 0.004553], [1.576155, 7.871027, 1.580251], [0.000457, 6.303555, 3.155996], [1.576262, 7.878786, 4.731522], [0.000457, 6.303555, 6.306753], [1.576262, 7.878786, 7.881983], [0.000457, 6.303555, 9.45751], [1.576155, 7.871027, 11.033255], [0.000457, 9.455801, 0.004553], [1.604409, 11.001804, 1.608504], [0.000457, 9.450356, 3.159953], [1.576155, 11.030057, 4.739281], [0.000457, 9.454312, 6.306753], [1.576155, 11.030057, 7.874224], [0.000457, 9.450356, 9.453553], [1.604409, 11.001804, 11.005001], [3.150412, 0.001355, 0.004553], [4.735186, 1.577054, 1.580251], [3.155857, 0.001355, 3.159953], [4.727427, 1.57716, 4.731522], [3.1519, 0.001355, 6.306753], [4.727427, 1.57716, 7.881983], [3.155857, 0.001355, 9.453553], [4.735186, 1.577054, 11.033255], [3.155857, 3.156755, 0.004553], [4.727427, 4.728325, 1.580358], [3.147675, 3.148573, 3.151771], [4.728766, 4.729664, 4.732862], [3.151794, 3.152692, 6.306753], [4.728766, 4.729664, 7.880644], [3.147675, 3.148573, 9.461735], [4.727427, 4.728325, 11.033148], [3.1519, 6.303555, 0.004553], [4.727427, 7.878786, 1.580358], [3.151794, 6.303555, 3.155889], [4.728766, 7.877447, 4.732862], [3.152613, 6.303555, 6.306753], [4.728766, 7.877447, 7.880644], [3.151794, 6.303555, 9.457616], [4.727427, 7.878786, 11.033148], [3.155857, 9.450356, 0.004553], [4.735186, 11.030057, 1.580251], [3.147675, 9.458538, 3.151771], [4.727427, 11.02995, 4.731522], [3.151794, 9.454419, 6.306753], [4.727427, 11.02995, 7.881983], [3.147675, 9.458538, 9.461735], [4.735186, 11.030057, 11.033255], [6.302657, 0.001355, 0.004553], [7.870129, 1.577054, 1.580251], [6.302657, 0.001355, 3.155996], [7.877888, 1.57716, 4.731522], [6.302657, 0.001355, 6.306753], [7.877888, 1.57716, 7.881983], [6.302657, 0.001355, 9.45751], [7.870129, 1.577054, 11.033255], [6.302657, 3.152798, 0.004553], [7.877888, 4.728325, 1.580358], [6.302657, 3.152692, 3.155889], [7.876549, 4.729664, 4.732862], [6.302657, 3.153511, 6.306753], [7.876549, 4.729664, 7.880644], [6.302657, 3.152692, 9.457616], [7.877888, 4.728325, 11.033148], [6.302657, 6.303555, 0.004553], [7.877888, 7.878786, 1.580358], [6.302657, 6.303555, 3.156708], [7.876549, 7.877447, 4.732862], [6.302657, 6.303555, 6.306753], [7.876549, 7.877447, 7.880644], [6.302657, 6.303555, 9.456797], [7.877888, 7.878786, 11.033148], [6.302657, 9.454312, 0.004553], [7.870129, 11.030057, 1.580251], [6.302657, 9.454419, 3.155889], [7.877888, 11.02995, 4.731522], [6.302657, 9.4536, 6.306753], [7.877888, 11.02995, 7.881983], [6.302657, 9.454419, 9.457616], [7.870129, 11.030057, 11.033255], [9.454903, 0.001355, 0.004553], [11.000906, 1.605307, 1.608504], [9.449457, 0.001355, 3.159953], [11.029159, 1.577054, 4.739281], [9.453414, 0.001355, 6.306753], [11.029159, 1.577054, 7.874224], [9.449457, 0.001355, 9.453553], [11.000906, 1.605307, 11.005001], [9.449457, 3.156755, 0.004553], [11.029159, 4.736084, 1.580251], [9.457639, 3.148573, 3.151771], [11.029052, 4.728325, 4.731522], [9.453521, 3.152692, 6.306753], [11.029052, 4.728325, 7.881983], [9.457639, 3.148573, 9.461735], [11.029159, 4.736084, 11.033255], [9.453414, 6.303555, 0.004553], [11.029159, 7.871027, 1.580251], [9.453521, 6.303555, 3.155889], [11.029052, 7.878786, 4.731522], [9.452702, 6.303555, 6.306753], [11.029052, 7.878786, 7.881983], [9.453521, 6.303555, 9.457616], [11.029159, 7.871027, 11.033255], [9.449457, 9.450356, 0.004553], [11.000906, 11.001804, 1.608504], [9.457639, 9.458538, 3.151771], [11.029159, 11.030057, 4.739281], [9.453521, 9.454419, 6.306753], [11.029159, 11.030057, 7.874224], [9.457639, 9.458538, 9.461735], [11.000906, 11.001804, 11.005001]]}, "relaxed_by_dft_angstrom": {"symbols": ["Sc", "Mo", "Mo", "Mo", "Mo", "Mo", "Mo", "Mo", "Mo", "Mo", "Mo", "Mo", "Mo", "Mo", "Mo", "Mo", "Mo", "Mo", "Mo", "Mo", "Mo", "Mo", "Mo", "Mo", "Mo", "Mo", "Mo", "Mo", "Mo", "Mo", "Mo", "Mo", "Mo", "Mo", "Mo", "Mo", "Mo", "Mo", "Mo", "Mo", "Mo", "Mo", "Mo", "Mo", "Mo", "Mo", "Mo", "Mo", "Mo", "Mo", "Mo", "Mo", "Mo", "Mo", "Mo", "Mo", "Mo", "Mo", "Mo", "Mo", "Mo", "Mo", "Mo", "Mo", "Mo", "Mo", "Mo", "Mo", "Mo", "Mo", "Mo", "Mo", "Mo", "Mo", "Mo", "Mo", "Mo", "Mo", "Mo", "Mo", "Mo", "Mo", "Mo", "Mo", "Mo", "Mo", "Mo", "Mo", "Mo", "Mo", "Mo", "Mo", "Mo", "Mo", "Mo", "Mo", "Mo", "Mo", "Mo", "Mo", "Mo", "Mo", "Mo", "Mo", "Mo", "Mo", "Mo", "Mo", "Mo", "Mo", "Mo", "Mo", "Mo", "Mo", "Mo", "Mo", "Mo", "Mo", "Mo", "Mo", "Mo", "Mo", "Mo", "Mo", "Mo", "Mo", "Mo", "Mo"], "cell": [[12.6044, 0.0, 0.0], [0.0, 12.6044, 0.0], [0.0, 0.0, 12.6044]], "positions": [[0.000457, 0.001355, 0.004553], [1.604409, 1.605307, 1.608504], [0.000457, 0.001355, 3.154507], [1.576155, 1.577053, 4.739281], [0.000457, 0.001355, 6.306753], [1.576155, 1.577053, 7.874224], [0.000457, 0.001355, 9.458998], [1.604409, 1.605307, 11.005001], [0.000457, 3.15131, 0.004553], [1.576155, 4.736084, 1.580251], [0.000457, 3.156755, 3.159953], [1.576262, 4.728325, 4.731522], [0.000457, 3.152798, 6.306753], [1.576262, 4.728325, 7.881983], [0.000457, 3.156755, 9.453553], [1.576155, 4.736084, 11.033255], [0.000457, 6.303555, 0.004553], [1.576155, 7.871027, 1.580251], [0.000457, 6.303555, 3.155996], [1.576262, 7.878786, 4.731522], [0.000457, 6.303555, 6.306753], [1.576262, 7.878786, 7.881983], [0.000457, 6.303555, 9.45751], [1.576155, 7.871027, 11.033255], [0.000457, 9.455801, 0.004553], [1.604409, 11.001804, 1.608504], [0.000457, 9.450355, 3.159953], [1.576155, 11.030057, 4.739281], [0.000457, 9.454312, 6.306753], [1.576155, 11.030057, 7.874224], [0.000457, 9.450355, 9.453553], [1.604409, 11.001804, 11.005001], [3.150412, 0.001355, 0.004553], [4.735186, 1.577053, 1.580251], [3.155857, 0.001355, 3.159953], [4.727427, 1.57716, 4.731522], [3.1519, 0.001355, 6.306753], [4.727427, 1.57716, 7.881983], [3.155857, 0.001355, 9.453553], [4.735186, 1.577053, 11.033255], [3.155857, 3.156755, 0.004553], [4.727427, 4.728325, 1.580358], [3.147675, 3.148573, 3.151771], [4.728766, 4.729664, 4.732861], [3.151794, 3.152692, 6.306753], [4.728766, 4.729664, 7.880644], [3.147675, 3.148573, 9.461735], [4.727427, 4.728325, 11.033148], [3.1519, 6.303555, 0.004553], [4.727427, 7.878786, 1.580358], [3.151794, 6.303555, 3.155889], [4.728766, 7.877447, 4.732861], [3.152613, 6.303555, 6.306753], [4.728766, 7.877447, 7.880644], [3.151794, 6.303555, 9.457616], [4.727427, 7.878786, 11.033148], [3.155857, 9.450355, 0.004553], [4.735186, 11.030057, 1.580251], [3.147675, 9.458537, 3.151771], [4.727427, 11.02995, 4.731522], [3.151794, 9.454419, 6.306753], [4.727427, 11.02995, 7.881983], [3.147675, 9.458537, 9.461735], [4.735186, 11.030057, 11.033255], [6.302657, 0.001355, 0.004553], [7.870129, 1.577053, 1.580251], [6.302657, 0.001355, 3.155996], [7.877888, 1.57716, 4.731522], [6.302657, 0.001355, 6.306753], [7.877888, 1.57716, 7.881983], [6.302657, 0.001355, 9.45751], [7.870129, 1.577053, 11.033255], [6.302657, 3.152798, 0.004553], [7.877888, 4.728325, 1.580358], [6.302657, 3.152692, 3.155889], [7.876549, 4.729664, 4.732861], [6.302657, 3.153511, 6.306753], [7.876549, 4.729664, 7.880644], [6.302657, 3.152692, 9.457616], [7.877888, 4.728325, 11.033148], [6.302657, 6.303555, 0.004553], [7.877888, 7.878786, 1.580358], [6.302657, 6.303555, 3.156708], [7.876549, 7.877447, 4.732861], [6.302657, 6.303555, 6.306753], [7.876549, 7.877447, 7.880644], [6.302657, 6.303555, 9.456797], [7.877888, 7.878786, 11.033148], [6.302657, 9.454312, 0.004553], [7.870129, 11.030057, 1.580251], [6.302657, 9.454419, 3.155889], [7.877888, 11.02995, 4.731522], [6.302657, 9.4536, 6.306753], [7.877888, 11.02995, 7.881983], [6.302657, 9.454419, 9.457616], [7.870129, 11.030057, 11.033255], [9.454903, 0.001355, 0.004553], [11.000906, 1.605307, 1.608504], [9.449457, 0.001355, 3.159953], [11.029159, 1.577053, 4.739281], [9.453414, 0.001355, 6.306753], [11.029159, 1.577053, 7.874224], [9.449457, 0.001355, 9.453553], [11.000906, 1.605307, 11.005001], [9.449457, 3.156755, 0.004553], [11.029159, 4.736084, 1.580251], [9.457639, 3.148573, 3.151771], [11.029052, 4.728325, 4.731522], [9.453521, 3.152692, 6.306753], [11.029052, 4.728325, 7.881983], [9.457639, 3.148573, 9.461735], [11.029159, 4.736084, 11.033255], [9.453414, 6.303555, 0.004553], [11.029159, 7.871027, 1.580251], [9.453521, 6.303555, 3.155889], [11.029052, 7.878786, 4.731522], [9.452702, 6.303555, 6.306753], [11.029052, 7.878786, 7.881983], [9.453521, 6.303555, 9.457616], [11.029159, 7.871027, 11.033255], [9.449457, 9.450355, 0.004553], [11.000906, 11.001804, 1.608504], [9.457639, 9.458537, 3.151771], [11.029159, 11.030057, 4.739281], [9.453521, 9.454419, 6.306753], [11.029159, 11.030057, 7.874224], [9.457639, 9.458537, 9.461735], [11.000906, 11.001804, 11.005001]]}}, {"cell": "clean Σ3(111) tilt boundary", "k_mesh": [5, 5, 2], "energy_eV": -476871.49597638065, "stress_GPa": [[2.1327, -0.0106, -0.0031], [-0.0106, 2.119, -0.0477], [-0.0031, -0.0477, 0.9486]], "total_site_moment_bohr_magnetons": 0.0, "start_made_by": "relaxation in the learned potential PET-OMat", "start_angstrom": {"symbols": ["Mo", "Mo", "Mo", "Mo", "Mo", "Mo", "Mo", "Mo", "Mo", "Mo", "Mo", "Mo", "Mo", "Mo", "Mo", "Mo", "Mo", "Mo", "Mo", "Mo", "Mo", "Mo", "Mo", "Mo", "Mo", "Mo", "Mo", "Mo", "Mo", "Mo", "Mo", "Mo", "Mo", "Mo", "Mo", "Mo", "Mo", "Mo", "Mo", "Mo", "Mo", "Mo", "Mo", "Mo", "Mo", "Mo", "Mo", "Mo", "Mo", "Mo", "Mo", "Mo", "Mo", "Mo", "Mo", "Mo", "Mo", "Mo", "Mo", "Mo", "Mo", "Mo", "Mo", "Mo", "Mo", "Mo", "Mo", "Mo", "Mo", "Mo", "Mo", "Mo", "Mo", "Mo", "Mo", "Mo", "Mo", "Mo", "Mo", "Mo", "Mo", "Mo", "Mo", "Mo", "Mo", "Mo", "Mo", "Mo", "Mo", "Mo", "Mo", "Mo", "Mo", "Mo", "Mo", "Mo"], "cell": [[8.912657, 0.0, 0.0], [4.456328, 7.718587, 0.0], [-1.931076, 0.771859, 22.430559]], "positions": [[-0.902626, 1.562331, 17.290466], [1.399694, 2.72393, 18.512611], [3.628939, 4.012371, 19.229863], [-0.82497, 1.433999, 20.139424], [1.400977, 2.724007, 21.103054], [3.631038, 4.007791, 21.969558], [1.105023, 0.664023, 0.485486], [3.335085, 1.947806, 1.35199], [5.561031, 3.237814, 2.315621], [1.107122, 0.659443, 3.225182], [3.336367, 1.947883, 3.942433], [5.638687, 3.109482, 5.164578], [1.254547, 2.976905, 16.066221], [5.712955, 8.122096, 15.34456], [3.481143, 1.694458, 14.435229], [1.254851, 2.977047, 13.47698], [5.709964, 8.125701, 12.613772], [3.482292, 1.692371, 11.679407], [1.25377, 2.979443, 10.775637], [1.254262, 0.405406, 9.841272], [3.48121, 1.694767, 8.978065], [1.254918, 2.977355, 8.019815], [1.25127, 0.409011, 7.110484], [3.481514, 1.694908, 6.388823], [1.325538, 5.421625, 17.290466], [3.627858, 6.583223, 18.512611], [5.857103, 7.871664, 19.229863], [1.403195, 5.293293, 20.139424], [3.629141, 6.5833, 21.103054], [5.859202, 7.867084, 21.969558], [3.333187, 4.523316, 0.485486], [5.563249, 5.8071, 1.35199], [7.789195, 7.097108, 2.315621], [3.335286, 4.518736, 3.225182], [5.564531, 5.807177, 3.942433], [7.866851, 6.968776, 5.164578], [3.482712, 6.836199, 16.066221], [3.484791, 4.262803, 15.34456], [5.709307, 5.553752, 14.435229], [3.483015, 6.83634, 13.47698], [3.4818, 4.266408, 12.613772], [5.710456, 5.551664, 11.679407], [3.481934, 6.838736, 10.775637], [3.482426, 4.264699, 9.841272], [5.709375, 5.55406, 8.978065], [3.483082, 6.836649, 8.019815], [3.479435, 4.268304, 7.110484], [5.709678, 5.554202, 6.388823], [3.553702, 1.562331, 17.290466], [5.856023, 2.72393, 18.512611], [8.085267, 4.012371, 19.229863], [3.631359, 1.433999, 20.139424], [5.857305, 2.724007, 21.103054], [8.087367, 4.007791, 21.969558], [5.561351, 0.664023, 0.485486], [7.791413, 1.947806, 1.35199], [10.017359, 3.237814, 2.315621], [5.56345, 0.659443, 3.225182], [7.792695, 1.947883, 3.942433], [10.095016, 3.109482, 5.164578], [5.710876, 2.976905, 16.066221], [10.169283, 8.122096, 15.34456], [7.937472, 1.694458, 14.435229], [5.711179, 2.977047, 13.47698], [10.166292, 8.125701, 12.613772], [7.93862, 1.692371, 11.679407], [5.710098, 2.979443, 10.775637], [5.71059, 0.405406, 9.841272], [7.937539, 1.694767, 8.978065], [5.711246, 2.977355, 8.019815], [5.707599, 0.409011, 7.110484], [7.937842, 1.694908, 6.388823], [5.781867, 5.421625, 17.290466], [8.084187, 6.583223, 18.512611], [10.313432, 7.871664, 19.229863], [5.859523, 5.293293, 20.139424], [8.085469, 6.5833, 21.103054], [10.315531, 7.867084, 21.969558], [7.789516, 4.523316, 0.485486], [10.019577, 5.8071, 1.35199], [12.245523, 7.097108, 2.315621], [7.791615, 4.518736, 3.225182], [10.020859, 5.807177, 3.942433], [12.32318, 6.968776, 5.164578], [7.93904, 6.836199, 16.066221], [7.941119, 4.262803, 15.34456], [10.165636, 5.553752, 14.435229], [7.939343, 6.83634, 13.47698], [7.938128, 4.266408, 12.613772], [10.166784, 5.551664, 11.679407], [7.938262, 6.838736, 10.775637], [7.938754, 4.264699, 9.841272], [10.165703, 5.55406, 8.978065], [7.93941, 6.836649, 8.019815], [7.935763, 4.268304, 7.110484], [10.166006, 5.554202, 6.388823]]}, "relaxed_by_dft_angstrom": {"symbols": ["Mo", "Mo", "Mo", "Mo", "Mo", "Mo", "Mo", "Mo", "Mo", "Mo", "Mo", "Mo", "Mo", "Mo", "Mo", "Mo", "Mo", "Mo", "Mo", "Mo", "Mo", "Mo", "Mo", "Mo", "Mo", "Mo", "Mo", "Mo", "Mo", "Mo", "Mo", "Mo", "Mo", "Mo", "Mo", "Mo", "Mo", "Mo", "Mo", "Mo", "Mo", "Mo", "Mo", "Mo", "Mo", "Mo", "Mo", "Mo", "Mo", "Mo", "Mo", "Mo", "Mo", "Mo", "Mo", "Mo", "Mo", "Mo", "Mo", "Mo", "Mo", "Mo", "Mo", "Mo", "Mo", "Mo", "Mo", "Mo", "Mo", "Mo", "Mo", "Mo", "Mo", "Mo", "Mo", "Mo", "Mo", "Mo", "Mo", "Mo", "Mo", "Mo", "Mo", "Mo", "Mo", "Mo", "Mo", "Mo", "Mo", "Mo", "Mo", "Mo", "Mo", "Mo", "Mo", "Mo"], "cell": [[8.912657, 0.0, 0.0], [4.456328, 7.718587, 0.0], [-1.931076, 0.771859, 22.430559]], "positions": [[-0.900266, 1.562659, 17.299248], [1.403379, 2.722577, 18.505559], [3.626514, 4.017454, 19.21225], [-0.82319, 1.432791, 20.157596], [1.39836, 2.728034, 21.085466], [3.630454, 4.008203, 21.99138], [1.105607, 0.66361, 0.463664], [3.337702, 1.943779, 1.369579], [5.559251, 3.239023, 2.297448], [1.109548, 0.654359, 3.242795], [3.332682, 1.949237, 3.949485], [5.636327, 3.109155, 5.155797], [1.253321, 2.978602, 16.075356], [5.714002, 8.118224, 15.353528], [3.479322, 1.69687, 14.428457], [1.25583, 2.973703, 13.498294], [5.709014, 8.126909, 12.601157], [3.481327, 1.693572, 11.690782], [1.254734, 2.978241, 10.764262], [1.255211, 0.404198, 9.853887], [3.480231, 1.69811, 8.95675], [1.256739, 2.974943, 8.026587], [1.250223, 0.412883, 7.101516], [3.48274, 1.693211, 6.379689], [1.327898, 5.421952, 17.299248], [3.631543, 6.58187, 18.505559], [5.854678, 7.876748, 19.21225], [1.404974, 5.292084, 20.157596], [3.626524, 6.587328, 21.085466], [5.858618, 7.867497, 21.99138], [3.333771, 4.522904, 0.463664], [5.565866, 5.803073, 1.369579], [7.787415, 7.098316, 2.297448], [3.337712, 4.513653, 3.242795], [5.560846, 5.80853, 3.949485], [7.864491, 6.968448, 5.155797], [3.481485, 6.837896, 16.075356], [3.485838, 4.258931, 15.353528], [5.707486, 5.556164, 14.428457], [3.483994, 6.832996, 13.498294], [3.48085, 4.267615, 12.601157], [5.709491, 5.552866, 11.690782], [3.482898, 6.837535, 10.764262], [3.483375, 4.263492, 9.853887], [5.708395, 5.557404, 8.95675], [3.484903, 6.834237, 8.026587], [3.478387, 4.272176, 7.101516], [5.710904, 5.552505, 6.379689], [3.556062, 1.562659, 17.299248], [5.859707, 2.722577, 18.505559], [8.082842, 4.017454, 19.21225], [3.633139, 1.432791, 20.157596], [5.854688, 2.728034, 21.085466], [8.086783, 4.008203, 21.99138], [5.561936, 0.66361, 0.463664], [7.79403, 1.943779, 1.369579], [10.01558, 3.239023, 2.297448], [5.565876, 0.654359, 3.242795], [7.789011, 1.949237, 3.949485], [10.092656, 3.109155, 5.155797], [5.70965, 2.978602, 16.075356], [10.17033, 8.118224, 15.353528], [7.935651, 1.69687, 14.428457], [5.712159, 2.973703, 13.498294], [10.165342, 8.126909, 12.601157], [7.937656, 1.693572, 11.690782], [5.711063, 2.978241, 10.764262], [5.71154, 0.404198, 9.853887], [7.936559, 1.69811, 8.95675], [5.713068, 2.974943, 8.026587], [5.706552, 0.412883, 7.101516], [7.939069, 1.693211, 6.379689], [5.784226, 5.421952, 17.299248], [8.087871, 6.58187, 18.505559], [10.311006, 7.876748, 19.21225], [5.861303, 5.292084, 20.157596], [8.082852, 6.587328, 21.085466], [10.314947, 7.867497, 21.99138], [7.7901, 4.522904, 0.463664], [10.022194, 5.803073, 1.369579], [12.243744, 7.098316, 2.297448], [7.79404, 4.513653, 3.242795], [10.017175, 5.80853, 3.949485], [12.32082, 6.968448, 5.155797], [7.937814, 6.837896, 16.075356], [7.942166, 4.258931, 15.353528], [10.163815, 5.556164, 14.428457], [7.940323, 6.832996, 13.498294], [7.937178, 4.267615, 12.601157], [10.16582, 5.552866, 11.690782], [7.939227, 6.837535, 10.764262], [7.939704, 4.263492, 9.853887], [10.164723, 5.557404, 8.95675], [7.941232, 6.834237, 8.026587], [7.934716, 4.272176, 7.101516], [10.167233, 5.552505, 6.379689]]}}, {"cell": "Σ3(111) tilt boundary with one Sc", "site": "in place of one Mo, 0.0 Å from site 3, 14 neighbours at 2.85–3.31 Å and the next at 4.45", "energy_from_the_grain_eV": -0.557, "k_mesh": [5, 5, 2], "energy_eV": -474045.09024368954, "stress_GPa": [[1.3881, 0.0005, 0.1399], [0.0005, 1.3754, -0.2811], [0.1399, -0.2811, -0.1203]], "total_site_moment_bohr_magnetons": 0.0, "start_made_by": "relaxation in the learned potential PET-OMat", "start_angstrom": {"symbols": ["Mo", "Mo", "Mo", "Mo", "Mo", "Mo", "Mo", "Mo", "Mo", "Mo", "Mo", "Mo", "Mo", "Mo", "Mo", "Mo", "Mo", "Mo", "Mo", "Mo", "Mo", "Mo", "Mo", "Mo", "Mo", "Mo", "Mo", "Mo", "Mo", "Mo", "Mo", "Mo", "Mo", "Mo", "Mo", "Mo", "Mo", "Mo", "Mo", "Mo", "Mo", "Mo", "Mo", "Mo", "Mo", "Mo", "Mo", "Mo", "Sc", "Mo", "Mo", "Mo", "Mo", "Mo", "Mo", "Mo", "Mo", "Mo", "Mo", "Mo", "Mo", "Mo", "Mo", "Mo", "Mo", "Mo", "Mo", "Mo", "Mo", "Mo", "Mo", "Mo", "Mo", "Mo", "Mo", "Mo", "Mo", "Mo", "Mo", "Mo", "Mo", "Mo", "Mo", "Mo", "Mo", "Mo", "Mo", "Mo", "Mo", "Mo", "Mo", "Mo", "Mo", "Mo", "Mo", "Mo"], "cell": [[8.912657, 0.0, 0.0], [4.456328, 7.718587, 0.0], [-1.931076, 0.771859, 22.430559]], "positions": [[-0.898944, 1.54276, 17.302675], [1.334261, 2.785737, 18.54123], [3.611753, 4.052648, 19.237023], [-0.84095, 1.451365, 20.192353], [1.378322, 2.763175, 21.103911], [3.616233, 4.043642, 22.015672], [1.091798, 0.691368, 0.481113], [3.323966, 1.97307, 1.385714], [5.546564, 3.263673, 2.310218], [1.097692, 0.680411, 3.259452], [3.320611, 1.976644, 3.961038], [5.636536, 3.115064, 5.16287], [1.235254, 2.978296, 16.082958], [5.726698, 8.097098, 15.337331], [3.495597, 1.673183, 14.383912], [1.264581, 2.956251, 13.494629], [5.720275, 8.104705, 12.587077], [3.494615, 1.674138, 11.694841], [1.266859, 2.960077, 10.759512], [1.270257, 0.388164, 9.85156], [3.492034, 1.682422, 8.952394], [1.268241, 2.95952, 8.025867], [1.26068, 0.399668, 7.099178], [3.493794, 1.68011, 6.383549], [1.350978, 5.440143, 17.303014], [3.615114, 6.619999, 18.516571], [5.839229, 7.908031, 19.238978], [1.400205, 5.33539, 20.190559], [3.612492, 6.617586, 21.098959], [5.84086, 7.896327, 22.016136], [3.321357, 4.553693, 0.481172], [5.552546, 5.831993, 1.387168], [7.777477, 7.12797, 2.310385], [3.325968, 4.540371, 3.258845], [5.549424, 5.835232, 3.960301], [7.864365, 6.973234, 5.163335], [3.499126, 6.812382, 16.075597], [3.500414, 4.239717, 15.336119], [5.708762, 5.539233, 14.403917], [3.497417, 6.813424, 13.494347], [3.494946, 4.249576, 12.586414], [5.721202, 5.534262, 11.683134], [3.49605, 6.819011, 10.755839], [3.496053, 4.243215, 9.85158], [5.7202, 5.541135, 8.953691], [3.496595, 6.81859, 8.026931], [3.489128, 4.259179, 7.09876], [5.721627, 5.539993, 6.382262], [3.557664, 1.569474, 17.302737], [5.888675, 2.778834, 18.522962], [8.064093, 4.056167, 19.21682], [3.617641, 1.467588, 20.215181], [5.845247, 2.763298, 21.101676], [8.072504, 4.03936, 22.008208], [5.548309, 0.693244, 0.469157], [7.781247, 1.973188, 1.384297], [10.002822, 3.26705, 2.310955], [5.554124, 0.680534, 3.264304], [7.778097, 1.976589, 3.960762], [10.092783, 3.114611, 5.162465], [5.768146, 2.985247, 16.066886], [10.186622, 8.096175, 15.338524], [7.952654, 1.660065, 14.408434], [5.731936, 2.955777, 13.491265], [10.183026, 8.104248, 12.587626], [7.951484, 1.672431, 11.683356], [5.725243, 2.959982, 10.758683], [5.721899, 0.38814, 9.851553], [7.94865, 1.68194, 8.954401], [5.725181, 2.95959, 8.025926], [5.71767, 0.39948, 7.099143], [7.949887, 1.680051, 6.382407], [5.763526, 5.440918, 17.303965], [8.074975, 6.577611, 18.509299], [10.297503, 7.908615, 19.240402], [5.834583, 5.333545, 20.188966], [8.068013, 6.612487, 21.098894], [10.303525, 7.896569, 22.016662], [7.77532, 4.553502, 0.481166], [10.008765, 5.831326, 1.383429], [12.22801, 7.128081, 2.310582], [7.782157, 4.540234, 3.258298], [10.005586, 5.834847, 3.960534], [12.321171, 6.97351, 5.163224], [7.950713, 6.751639, 16.050579], [7.960103, 4.232204, 15.354525], [10.193033, 5.537871, 14.406112], [7.954582, 6.806343, 13.489105], [7.951847, 4.246396, 12.593681], [10.181121, 5.533975, 11.683164], [7.952434, 6.817903, 10.757613], [7.952466, 4.245889, 9.850569], [10.176977, 5.540966, 8.954084], [7.95316, 6.8182, 8.026236], [7.945485, 4.258873, 7.099631], [10.178303, 5.539716, 6.382357]]}, "relaxed_by_dft_angstrom": {"symbols": ["Mo", "Mo", "Mo", "Mo", "Mo", "Mo", "Mo", "Mo", "Mo", "Mo", "Mo", "Mo", "Mo", "Mo", "Mo", "Mo", "Mo", "Mo", "Mo", "Mo", "Mo", "Mo", "Mo", "Mo", "Mo", "Mo", "Mo", "Mo", "Mo", "Mo", "Mo", "Mo", "Mo", "Mo", "Mo", "Mo", "Mo", "Mo", "Mo", "Mo", "Mo", "Mo", "Mo", "Mo", "Mo", "Mo", "Mo", "Mo", "Sc", "Mo", "Mo", "Mo", "Mo", "Mo", "Mo", "Mo", "Mo", "Mo", "Mo", "Mo", "Mo", "Mo", "Mo", "Mo", "Mo", "Mo", "Mo", "Mo", "Mo", "Mo", "Mo", "Mo", "Mo", "Mo", "Mo", "Mo", "Mo", "Mo", "Mo", "Mo", "Mo", "Mo", "Mo", "Mo", "Mo", "Mo", "Mo", "Mo", "Mo", "Mo", "Mo", "Mo", "Mo", "Mo", "Mo", "Mo"], "cell": [[8.912657, 0.0, 0.0], [4.456328, 7.718587, 0.0], [-1.931076, 0.771859, 22.430559]], "positions": [[-0.901285, 1.538629, 17.295975], [1.317332, 2.803804, 18.555259], [3.608214, 4.051813, 19.255119], [-0.845488, 1.452459, 20.196679], [1.373772, 2.769028, 21.116803], [3.612658, 4.047988, 22.02118], [1.088661, 0.696549, 0.491197], [3.323201, 1.976296, 1.393835], [5.54505, 3.265719, 2.312975], [1.095594, 0.68246, 3.272164], [3.31949, 1.979371, 3.962553], [5.635085, 3.118723, 5.162425], [1.228204, 2.971953, 16.076977], [5.732266, 8.090746, 15.329966], [3.499559, 1.665939, 14.390994], [1.266612, 2.952946, 13.484887], [5.724425, 8.099041, 12.580953], [3.498009, 1.669683, 11.691866], [1.270032, 2.95637, 10.75185], [1.274288, 0.386228, 9.85001], [3.493251, 1.680218, 8.945489], [1.269517, 2.957569, 8.02102], [1.259722, 0.396756, 7.085983], [3.495464, 1.678222, 6.380853], [1.354231, 5.444524, 17.303266], [3.611763, 6.621212, 18.520831], [5.837325, 7.913871, 19.252588], [1.397951, 5.34639, 20.197437], [3.611206, 6.622687, 21.105111], [5.838781, 7.903785, 22.020175], [3.318991, 4.561248, 0.491299], [5.550449, 5.836968, 1.391212], [7.777751, 7.133211, 2.314601], [3.323558, 4.542645, 3.27038], [5.55033, 5.835137, 3.961513], [7.861809, 6.974737, 5.16386], [3.500379, 6.810301, 16.072259], [3.503427, 4.235155, 15.333199], [5.707827, 5.534268, 14.397275], [3.500828, 6.809887, 13.490652], [3.498866, 4.243481, 12.582126], [5.723838, 5.52982, 11.675436], [3.498592, 6.815154, 10.752649], [3.498196, 4.237989, 9.849709], [5.720989, 5.539149, 8.946771], [3.49754, 6.816657, 8.027308], [3.489198, 4.258264, 7.08561], [5.722178, 5.539404, 6.382053], [3.556622, 1.56882, 17.297564], [5.892067, 2.796798, 18.535228], [8.061788, 4.058324, 19.260489], [3.613196, 1.474003, 20.196479], [5.846457, 2.76933, 21.113836], [8.069277, 4.04522, 22.017945], [5.54594, 0.698956, 0.472371], [7.778625, 1.976308, 1.39266], [10.001833, 3.270628, 2.316591], [5.552054, 0.68279, 3.278461], [7.777606, 1.979753, 3.962079], [10.090255, 3.117385, 5.162451], [5.784704, 2.977211, 16.057232], [10.185639, 8.092282, 15.327655], [7.957796, 1.653061, 14.396029], [5.737128, 2.953466, 13.481086], [10.18582, 8.098974, 12.579375], [7.955104, 1.667367, 11.674209], [5.726404, 2.956422, 10.749921], [5.722517, 0.386144, 9.85059], [7.950173, 1.678351, 8.948872], [5.726148, 2.95753, 8.022696], [5.717739, 0.396778, 7.086465], [7.949652, 1.677507, 6.381126], [5.758246, 5.442968, 17.312292], [8.065593, 6.572694, 18.517457], [10.293653, 7.912115, 19.251592], [5.830075, 5.341896, 20.198026], [8.065886, 6.614433, 21.110081], [10.299685, 7.903799, 22.018663], [7.77234, 4.560373, 0.491962], [10.007459, 5.837093, 1.391654], [12.225514, 7.132991, 2.315642], [7.781157, 4.542623, 3.269124], [10.004831, 5.83648, 3.962913], [12.321057, 6.974618, 5.162361], [7.959572, 6.731539, 16.038142], [7.961874, 4.227352, 15.317339], [10.201475, 5.529925, 14.396226], [7.957986, 6.798552, 13.478345], [7.95463, 4.241385, 12.584813], [10.185374, 5.529243, 11.674959], [7.954546, 6.815579, 10.748849], [7.954627, 4.242932, 9.846232], [10.179046, 5.538708, 8.94859], [7.954535, 6.817165, 8.023898], [7.945242, 4.256004, 7.093632], [10.178649, 5.538822, 6.382362]]}}, {"cell": "Σ3(111) tilt boundary with one Sc", "site": "in place of one Mo, 0.4 Å from site 2, 10 neighbours at 2.74–3.15 Å and the next at 3.37", "energy_from_the_grain_eV": -0.469, "k_mesh": [5, 5, 2], "energy_eV": -474045.0148112653, "stress_GPa": [[1.3426, 0.0081, 0.1436], [0.0081, 1.3285, -0.2484], [0.1436, -0.2484, 0.4209]], "total_site_moment_bohr_magnetons": 0.0, "start_made_by": "relaxation in the learned potential PET-OMat", "start_angstrom": {"symbols": ["Mo", "Mo", "Mo", "Mo", "Mo", "Mo", "Mo", "Mo", "Mo", "Mo", "Mo", "Mo", "Mo", "Mo", "Mo", "Mo", "Mo", "Mo", "Mo", "Mo", "Mo", "Mo", "Mo", "Mo", "Mo", "Mo", "Mo", "Mo", "Mo", "Mo", "Mo", "Mo", "Mo", "Mo", "Mo", "Mo", "Mo", "Mo", "Mo", "Mo", "Mo", "Mo", "Mo", "Mo", "Mo", "Mo", "Mo", "Mo", "Mo", "Mo", "Mo", "Mo", "Mo", "Mo", "Mo", "Mo", "Mo", "Mo", "Mo", "Mo", "Mo", "Mo", "Mo", "Mo", "Mo", "Mo", "Mo", "Mo", "Mo", "Mo", "Mo", "Mo", "Mo", "Mo", "Mo", "Mo", "Mo", "Mo", "Mo", "Mo", "Mo", "Sc", "Mo", "Mo", "Mo", "Mo", "Mo", "Mo", "Mo", "Mo", "Mo", "Mo", "Mo", "Mo", "Mo", "Mo"], "cell": [[8.912657, 0.0, 0.0], [4.456328, 7.718587, 0.0], [-1.931076, 0.771859, 22.430559]], "positions": [[-0.896829, 1.565231, 17.301225], [1.423168, 2.71894, 18.504124], [3.647209, 4.012873, 19.213005], [-0.80521, 1.425082, 20.156823], [1.419862, 2.721668, 21.081135], [3.649119, 3.998092, 21.993672], [1.125139, 0.652594, 0.443468], [3.359824, 1.938076, 1.36924], [5.553054, 3.209617, 2.292702], [1.147567, 0.650663, 3.208172], [3.358686, 1.93714, 3.976791], [5.60423, 3.074481, 5.161716], [1.238419, 2.988967, 16.078081], [5.699683, 8.127852, 15.359306], [3.463192, 1.708012, 14.432805], [1.24027, 2.985041, 13.502929], [5.691786, 8.138036, 12.606028], [3.463869, 1.706585, 11.695856], [1.238051, 2.990951, 10.771614], [1.232094, 0.415025, 9.858808], [3.461991, 1.712642, 8.963427], [1.24387, 2.987528, 8.046902], [1.219552, 0.42387, 7.104573], [3.460131, 1.713811, 6.403852], [1.330636, 5.422744, 17.301201], [3.658954, 6.573733, 18.50685], [5.875229, 7.872233, 19.212976], [1.426249, 5.290525, 20.157571], [3.64565, 6.581607, 21.083263], [5.881475, 7.864913, 21.993987], [3.357218, 4.518005, 0.446137], [5.616643, 5.777621, 1.381967], [7.813115, 7.12468, 2.290636], [3.36384, 4.491972, 3.218417], [5.48674, 5.860261, 3.974565], [7.871178, 7.033392, 5.155614], [3.46501, 6.849087, 16.080875], [3.471974, 4.269951, 15.359109], [5.691509, 5.567285, 14.434641], [3.468041, 6.844527, 13.502135], [3.464535, 4.280827, 12.605831], [5.69166, 5.565907, 11.696394], [3.464435, 6.851377, 10.766807], [3.464898, 4.28418, 9.858373], [5.687689, 5.573133, 8.960318], [3.463107, 6.851778, 8.006916], [3.458206, 4.301509, 7.102431], [5.720566, 5.550013, 6.377886], [3.558781, 1.564887, 17.301072], [5.879788, 2.726584, 18.505914], [8.103646, 4.012834, 19.213809], [3.658052, 1.424976, 20.155871], [5.876612, 2.719483, 21.081042], [8.113305, 3.998377, 21.994119], [5.590031, 0.652446, 0.440766], [7.817405, 1.969226, 1.385519], [10.073963, 3.208537, 2.295202], [5.576694, 0.653031, 3.201069], [7.809869, 1.805215, 3.965674], [10.126828, 3.080711, 5.161964], [5.694331, 2.987618, 16.078388], [10.156515, 8.128471, 15.358321], [7.92009, 1.707901, 14.433173], [5.695672, 2.985296, 13.502916], [10.149084, 8.13851, 12.60538], [7.920221, 1.706071, 11.697467], [5.691727, 2.99103, 10.770946], [5.696938, 0.415516, 9.858032], [7.917602, 1.713235, 8.961903], [5.685542, 2.988583, 8.043921], [5.698506, 0.423241, 7.100679], [7.921114, 1.758547, 6.395152], [5.788448, 5.422302, 17.300538], [8.100264, 6.573763, 18.505902], [10.331625, 7.872116, 19.199426], [5.882773, 5.286124, 20.182846], [8.10682, 6.581334, 21.081802], [10.337605, 7.860428, 21.996602], [7.814273, 4.515235, 0.447589], [10.018107, 5.777627, 1.383681], [12.270996, 7.084739, 2.227974], [7.824366, 4.498034, 3.571703], [10.149882, 5.870452, 3.973015], [12.316352, 6.986037, 5.098198], [7.924399, 6.849344, 16.079106], [7.927788, 4.269597, 15.359255], [10.148154, 5.566764, 14.433144], [7.924199, 6.845025, 13.502894], [7.920077, 4.280182, 12.607091], [10.148654, 5.565796, 11.696745], [7.921154, 6.852654, 10.770077], [7.920599, 4.279045, 9.86776], [10.146363, 5.572508, 8.960774], [7.920441, 6.857375, 8.039891], [7.912636, 4.292958, 7.132175], [10.111652, 5.543396, 6.383253]]}, "relaxed_by_dft_angstrom": {"symbols": ["Mo", "Mo", "Mo", "Mo", "Mo", "Mo", "Mo", "Mo", "Mo", "Mo", "Mo", "Mo", "Mo", "Mo", "Mo", "Mo", "Mo", "Mo", "Mo", "Mo", "Mo", "Mo", "Mo", "Mo", "Mo", "Mo", "Mo", "Mo", "Mo", "Mo", "Mo", "Mo", "Mo", "Mo", "Mo", "Mo", "Mo", "Mo", "Mo", "Mo", "Mo", "Mo", "Mo", "Mo", "Mo", "Mo", "Mo", "Mo", "Mo", "Mo", "Mo", "Mo", "Mo", "Mo", "Mo", "Mo", "Mo", "Mo", "Mo", "Mo", "Mo", "Mo", "Mo", "Mo", "Mo", "Mo", "Mo", "Mo", "Mo", "Mo", "Mo", "Mo", "Mo", "Mo", "Mo", "Mo", "Mo", "Mo", "Mo", "Mo", "Mo", "Sc", "Mo", "Mo", "Mo", "Mo", "Mo", "Mo", "Mo", "Mo", "Mo", "Mo", "Mo", "Mo", "Mo", "Mo"], "cell": [[8.912657, 0.0, 0.0], [4.456328, 7.718587, 0.0], [-1.931076, 0.771859, 22.430559]], "positions": [[-0.895496, 1.566045, 17.299574], [1.421615, 2.715163, 18.500581], [3.646509, 4.006409, 19.210556], [-0.806859, 1.420619, 20.147162], [1.422386, 2.716489, 21.079929], [3.648208, 3.990148, 21.983926], [1.129599, 0.647726, 0.442238], [3.360707, 1.931845, 1.35987], [5.557945, 3.200744, 2.289736], [1.150651, 0.651191, 3.187536], [3.364249, 1.93302, 3.978233], [5.601633, 3.081015, 5.160805], [1.240472, 2.989567, 16.076541], [5.700268, 8.12795, 15.365078], [3.461506, 1.710158, 14.429843], [1.240504, 2.987746, 13.507711], [5.689143, 8.140365, 12.609532], [3.462416, 1.709459, 11.698472], [1.237306, 2.995732, 10.777443], [1.22525, 0.418961, 9.862671], [3.45958, 1.717587, 8.964649], [1.245494, 2.993799, 8.057412], [1.217258, 0.427574, 7.106323], [3.460167, 1.713445, 6.413345], [1.329941, 5.423973, 17.295635], [3.665806, 6.569079, 18.504015], [5.877451, 7.871164, 19.21377], [1.427256, 5.290047, 20.146485], [3.64527, 6.576982, 21.074781], [5.884056, 7.863545, 21.983357], [3.359591, 4.510769, 0.444986], [5.617994, 5.772599, 1.366439], [7.817243, 7.117135, 2.287607], [3.362642, 4.481897, 3.1932], [5.472126, 5.858824, 3.972749], [7.870688, 7.026621, 5.170061], [3.459562, 6.851086, 16.082777], [3.474851, 4.270353, 15.364318], [5.691386, 5.569031, 14.440843], [3.468539, 6.84645, 13.503049], [3.463861, 4.285119, 12.609028], [5.692534, 5.568717, 11.70208], [3.461679, 6.856612, 10.775104], [3.462446, 4.293151, 9.863733], [5.681683, 5.579928, 8.971293], [3.460466, 6.8563, 7.990716], [3.457823, 4.304046, 7.100164], [5.732191, 5.553115, 6.389156], [3.557165, 1.56636, 17.295192], [5.880967, 2.733058, 18.504324], [8.106176, 4.007569, 19.213249], [3.661022, 1.420461, 20.14403], [5.878361, 2.712767, 21.076107], [8.118005, 3.991262, 21.984607], [5.590507, 0.647276, 0.439743], [7.819689, 1.970705, 1.379557], [10.075437, 3.201509, 2.294685], [5.576029, 0.650108, 3.180196], [7.813891, 1.784515, 3.973472], [10.133867, 3.082676, 5.161679], [5.693457, 2.979609, 16.077336], [10.158094, 8.129613, 15.354503], [7.921158, 1.709957, 14.4347], [5.69464, 2.988804, 13.505574], [10.148757, 8.141642, 12.60902], [7.919218, 1.711455, 11.703667], [5.687341, 2.995249, 10.777084], [5.698876, 0.419454, 9.86086], [7.916492, 1.713758, 8.974989], [5.680824, 2.997247, 8.054852], [5.699267, 0.427307, 7.1062], [7.91793, 1.782646, 6.416398], [5.789787, 5.420233, 17.312865], [8.091653, 6.566391, 18.502618], [10.332288, 7.867867, 19.182506], [5.883482, 5.2822, 20.179449], [8.110988, 6.576746, 21.0754], [10.338677, 7.85708, 21.983459], [7.815539, 4.510239, 0.456641], [10.016651, 5.770062, 1.371609], [12.274139, 7.079459, 2.211305], [7.821891, 4.501506, 3.609717], [10.169669, 5.866983, 3.974061], [12.31042, 6.993775, 5.036544], [7.931139, 6.853831, 16.078303], [7.926489, 4.271026, 15.364255], [10.147761, 5.567254, 14.433104], [7.922827, 6.847718, 13.506016], [7.917622, 4.282961, 12.610783], [10.145189, 5.568414, 11.702202], [7.919153, 6.859747, 10.777975], [7.918371, 4.283771, 9.872169], [10.149215, 5.578707, 8.971964], [7.916645, 6.862204, 8.055371], [7.910654, 4.298709, 7.166898], [10.092214, 5.546011, 6.399143]]}}, {"cell": "Σ3(111) tilt boundary with one Sc", "site": "in place of one Mo, 0.1 Å from site 4, 14 neighbours at 2.79–3.17 Å and the next at 4.44", "energy_from_the_grain_eV": 0.064, "k_mesh": [5, 5, 2], "energy_eV": -474044.48294781474, "stress_GPa": [[1.398, -0.0138, -0.0769], [-0.0138, 1.3813, -0.0386], [-0.0769, -0.0386, 0.5502]], "total_site_moment_bohr_magnetons": 0.0, "start_made_by": "relaxation in the learned potential PET-OMat", "start_angstrom": {"symbols": ["Mo", "Mo", "Mo", "Mo", "Mo", "Mo", "Mo", "Mo", "Mo", "Mo", "Mo", "Mo", "Mo", "Mo", "Mo", "Mo", "Mo", "Mo", "Mo", "Mo", "Mo", "Mo", "Mo", "Mo", "Mo", "Mo", "Mo", "Mo", "Mo", "Mo", "Mo", "Mo", "Mo", "Mo", "Mo", "Mo", "Mo", "Mo", "Mo", "Mo", "Mo", "Mo", "Mo", "Mo", "Mo", "Mo", "Mo", "Mo", "Mo", "Mo", "Mo", "Mo", "Mo", "Mo", "Mo", "Mo", "Mo", "Mo", "Mo", "Mo", "Mo", "Mo", "Mo", "Mo", "Mo", "Mo", "Mo", "Mo", "Mo", "Mo", "Mo", "Mo", "Mo", "Mo", "Mo", "Mo", "Mo", "Mo", "Mo", "Mo", "Sc", "Mo", "Mo", "Mo", "Mo", "Mo", "Mo", "Mo", "Mo", "Mo", "Mo", "Mo", "Mo", "Mo", "Mo", "Mo"], "cell": [[8.912657, 0.0, 0.0], [4.456328, 7.718587, 0.0], [-1.931076, 0.771859, 22.430559]], "positions": [[-0.904975, 1.561462, 17.30255], [1.338081, 2.703316, 18.498125], [3.55952, 4.000481, 19.208531], [-0.887026, 1.417453, 20.145395], [1.330878, 2.710046, 21.083259], [3.550725, 3.984591, 21.976191], [1.036736, 0.645756, 0.459791], [3.269575, 1.926098, 1.354113], [5.486866, 3.220423, 2.298708], [1.087709, 0.663944, 3.277498], [3.265731, 1.930441, 3.938284], [5.642767, 3.108052, 5.187355], [1.310216, 3.004198, 16.072194], [5.769256, 8.142525, 15.357228], [3.537804, 1.720542, 14.433059], [1.313146, 2.996784, 13.499853], [5.768104, 8.150375, 12.605293], [3.540061, 1.716527, 11.695342], [1.313009, 3.001373, 10.7691], [1.314176, 0.426562, 9.861094], [3.538704, 1.720391, 8.963214], [1.31826, 2.997561, 8.040257], [1.313843, 0.437727, 7.110226], [3.538397, 1.717566, 6.376665], [1.325188, 5.425445, 17.302132], [3.565815, 6.563593, 18.505381], [5.788409, 7.860134, 19.208273], [1.33623, 5.268779, 20.144992], [3.566794, 6.56527, 21.085084], [5.789428, 7.861324, 21.976226], [3.264319, 4.504352, 0.459335], [5.540376, 5.761332, 1.362793], [7.71673, 7.081996, 2.298738], [3.269879, 4.444445, 3.276992], [5.498247, 5.78676, 3.962735], [7.865721, 6.958987, 5.18685], [3.539544, 6.860985, 16.076558], [3.541957, 4.283113, 15.356807], [5.765787, 5.579784, 14.432229], [3.541058, 6.856145, 13.500334], [3.539481, 4.290288, 12.605258], [5.768452, 5.575493, 11.696873], [3.541586, 6.860334, 10.770464], [3.543051, 4.286968, 9.860888], [5.766822, 5.579805, 8.963868], [3.54599, 6.857176, 8.035257], [3.537873, 4.290862, 7.110856], [5.775942, 5.571642, 6.384679], [3.555365, 1.561669, 17.302423], [5.794334, 2.704861, 18.506549], [8.017628, 4.000257, 19.208551], [3.559856, 1.417171, 20.145549], [5.787136, 2.719555, 21.085973], [8.028396, 3.984351, 21.977098], [5.494596, 0.644781, 0.459115], [7.724604, 1.973557, 1.362338], [9.948312, 3.21909, 2.30044], [5.453862, 0.664367, 3.272796], [7.720473, 1.937761, 3.959633], [10.079814, 3.112497, 5.193905], [5.766841, 3.001587, 16.077841], [10.225948, 8.14158, 15.357074], [7.994081, 1.720424, 14.432294], [5.768961, 2.996204, 13.501973], [10.223314, 8.150509, 12.604692], [7.996026, 1.716676, 11.696663], [5.770316, 3.00093, 10.769626], [5.772138, 0.426478, 9.85978], [7.99415, 1.71929, 8.961685], [5.771714, 2.996426, 8.038473], [5.756871, 0.440781, 7.100881], [8.000046, 1.717592, 6.383151], [5.781566, 5.422115, 17.303045], [8.022647, 6.563419, 18.505767], [10.244776, 7.860136, 19.229894], [5.792795, 5.273893, 20.158523], [8.007471, 6.565193, 21.085558], [10.246939, 7.849821, 21.953475], [7.721395, 4.50463, 0.475561], [9.912634, 5.763662, 1.362329], [12.177539, 7.077459, 2.317866], [7.726859, 4.496252, 3.276234], [9.943458, 5.787371, 3.958911], [12.336279, 6.952625, 5.25572], [7.994004, 6.860902, 16.076887], [7.996835, 4.282996, 15.356683], [10.222411, 5.580873, 14.431996], [7.997346, 6.856322, 13.501761], [7.995616, 4.290776, 12.605335], [10.224059, 5.57583, 11.696492], [7.998394, 6.860251, 10.769778], [7.999289, 4.286403, 9.861014], [10.223719, 5.58112, 8.961566], [8.002245, 6.859701, 8.038342], [7.992902, 4.295631, 7.110406], [10.224959, 5.572129, 6.382328]]}, "relaxed_by_dft_angstrom": {"symbols": ["Mo", "Mo", "Mo", "Mo", "Mo", "Mo", "Mo", "Mo", "Mo", "Mo", "Mo", "Mo", "Mo", "Mo", "Mo", "Mo", "Mo", "Mo", "Mo", "Mo", "Mo", "Mo", "Mo", "Mo", "Mo", "Mo", "Mo", "Mo", "Mo", "Mo", "Mo", "Mo", "Mo", "Mo", "Mo", "Mo", "Mo", "Mo", "Mo", "Mo", "Mo", "Mo", "Mo", "Mo", "Mo", "Mo", "Mo", "Mo", "Mo", "Mo", "Mo", "Mo", "Mo", "Mo", "Mo", "Mo", "Mo", "Mo", "Mo", "Mo", "Mo", "Mo", "Mo", "Mo", "Mo", "Mo", "Mo", "Mo", "Mo", "Mo", "Mo", "Mo", "Mo", "Mo", "Mo", "Mo", "Mo", "Mo", "Mo", "Mo", "Sc", "Mo", "Mo", "Mo", "Mo", "Mo", "Mo", "Mo", "Mo", "Mo", "Mo", "Mo", "Mo", "Mo", "Mo", "Mo"], "cell": [[8.912657, 0.0, 0.0], [4.456328, 7.718587, 0.0], [-1.931076, 0.771859, 22.430559]], "positions": [[-0.907611, 1.561687, 17.30109], [1.332318, 2.712498, 18.50117], [3.556978, 4.00555, 19.215859], [-0.890474, 1.423651, 20.141401], [1.331225, 2.715539, 21.080378], [3.545273, 3.989804, 21.972578], [1.030008, 0.651035, 0.459879], [3.267891, 1.932147, 1.353085], [5.486993, 3.232942, 2.302479], [1.080234, 0.680041, 3.271997], [3.262997, 1.93513, 3.921028], [5.636721, 3.106593, 5.199287], [1.313869, 2.994525, 16.073248], [5.769461, 8.134969, 15.356807], [3.541522, 1.71512, 14.432067], [1.315613, 2.991118, 13.501266], [5.772238, 8.144153, 12.607101], [3.544576, 1.711728, 11.696403], [1.319708, 2.995822, 10.772778], [1.318968, 0.420308, 9.863257], [3.541805, 1.714143, 8.957824], [1.325919, 2.991151, 8.046486], [1.312973, 0.426197, 7.120122], [3.540945, 1.714781, 6.352217], [1.323924, 5.428187, 17.302858], [3.56108, 6.569784, 18.503294], [5.787467, 7.868826, 19.214924], [1.331898, 5.27576, 20.139698], [3.569473, 6.568871, 21.087727], [5.784838, 7.868946, 21.973156], [3.258877, 4.512366, 0.459885], [5.543982, 5.764218, 1.358918], [7.708842, 7.07988, 2.302724], [3.258954, 4.450423, 3.273299], [5.480949, 5.800536, 3.961711], [7.864823, 6.967939, 5.197963], [3.542832, 6.854443, 16.072782], [3.541767, 4.27542, 15.358361], [5.770455, 5.57336, 14.43159], [3.54241, 6.850648, 13.501557], [3.544472, 4.286015, 12.607483], [5.77316, 5.570947, 11.699421], [3.545876, 6.856441, 10.772174], [3.549493, 4.283791, 9.86331], [5.768725, 5.574334, 8.968487], [3.548625, 6.853415, 8.036721], [3.541808, 4.287026, 7.122032], [5.78471, 5.563543, 6.382748], [3.554931, 1.562473, 17.300363], [5.789012, 2.712718, 18.505984], [8.018684, 4.005004, 19.215702], [3.554706, 1.423678, 20.141582], [5.786069, 2.729472, 21.085165], [8.026685, 3.988484, 21.971927], [5.492739, 0.648044, 0.461031], [7.722339, 1.983616, 1.353878], [9.934716, 3.230593, 2.305995], [5.450823, 0.672253, 3.261226], [7.708596, 1.929928, 3.945299], [10.08498, 3.109774, 5.215888], [5.769607, 2.994198, 16.074498], [10.22572, 8.135141, 15.359963], [7.99908, 1.71535, 14.432377], [5.771451, 2.989963, 13.502932], [10.228615, 8.144729, 12.606822], [8.001541, 1.712289, 11.698277], [5.773778, 2.995147, 10.771722], [5.777778, 0.421605, 9.862486], [7.997174, 1.712583, 8.962976], [5.775146, 2.987991, 8.04027], [5.767841, 0.427561, 7.103881], [8.010045, 1.724787, 6.37555], [5.779889, 5.422057, 17.309964], [8.015445, 6.569366, 18.503347], [10.243483, 7.86571, 19.244196], [5.787853, 5.281139, 20.16417], [8.002337, 6.568948, 21.08545], [10.242962, 7.855567, 21.930067], [7.717182, 4.509355, 0.479494], [9.905854, 5.767293, 1.353826], [12.176682, 7.079278, 2.305256], [7.719117, 4.50833, 3.298799], [9.947846, 5.807433, 3.947951], [12.324476, 6.963998, 5.218092], [7.996848, 6.854571, 16.072487], [7.997309, 4.275504, 15.359072], [10.226379, 5.573088, 14.433333], [8.000595, 6.850754, 13.502238], [8.000224, 4.285836, 12.607848], [10.228896, 5.570481, 11.69806], [8.003671, 6.85749, 10.771635], [8.002842, 4.282847, 9.861872], [10.22695, 5.57518, 8.963479], [8.009664, 6.858532, 8.039355], [7.996662, 4.285897, 7.136964], [10.222349, 5.555325, 6.375518]]}}, {"cell": "clean Σ5(310) tilt boundary", "k_mesh": [4, 3, 2], "energy_eV": -536478.7036538422, "stress_GPa": [[3.341, 0.0, -0.0], [0.0, 1.9473, -0.0], [-0.0, -0.0, 0.4191]], "total_site_moment_bohr_magnetons": 0.0, "start_made_by": "relaxation in the learned potential PET-OMat", "start_angstrom": {"symbols": ["Mo", "Mo", "Mo", "Mo", "Mo", "Mo", "Mo", "Mo", "Mo", "Mo", "Mo", "Mo", "Mo", "Mo", "Mo", "Mo", "Mo", "Mo", "Mo", "Mo", "Mo", "Mo", "Mo", "Mo", "Mo", "Mo", "Mo", "Mo", "Mo", "Mo", "Mo", "Mo", "Mo", "Mo", "Mo", "Mo", "Mo", "Mo", "Mo", "Mo", "Mo", "Mo", "Mo", "Mo", "Mo", "Mo", "Mo", "Mo", "Mo", "Mo", "Mo", "Mo", "Mo", "Mo", "Mo", "Mo", "Mo", "Mo", "Mo", "Mo", "Mo", "Mo", "Mo", "Mo", "Mo", "Mo", "Mo", "Mo", "Mo", "Mo", "Mo", "Mo", "Mo", "Mo", "Mo", "Mo", "Mo", "Mo", "Mo", "Mo", "Mo", "Mo", "Mo", "Mo", "Mo", "Mo", "Mo", "Mo", "Mo", "Mo", "Mo", "Mo", "Mo", "Mo", "Mo", "Mo", "Mo", "Mo", "Mo", "Mo", "Mo", "Mo", "Mo", "Mo", "Mo", "Mo", "Mo", "Mo"], "cell": [[9.4533, 0.0, 0.0], [0.0, 9.964653, 0.0], [0.0, 0.0, 18.447028]], "positions": [[1.595761, 3.231498, 14.533209], [3.253524, 1.236072, 15.439747], [3.229547, 4.246029, 16.446156], [1.664673, 2.236497, 17.459469], [0.089123, 0.262707, 18.42249], [3.229547, 3.235501, 0.988775], [1.677974, 1.263132, 1.995184], [1.595761, 4.250032, 2.901722], [3.5426, 2.213315, 4.105708], [1.96705, 0.285889, 13.329222], [2.338338, 3.231498, 12.125236], [0.680576, 1.236072, 11.218698], [3.855652, 4.246029, 10.212289], [2.269427, 2.236497, 9.198976], [0.693877, 0.262707, 8.235955], [3.855652, 3.235501, 7.222642], [2.256126, 1.263132, 6.216233], [2.338338, 4.250032, 5.309695], [3.171311, 8.213825, 14.533209], [4.829074, 6.218399, 15.439747], [4.805097, 9.228356, 16.446156], [3.240223, 7.218823, 17.459469], [1.664673, 5.245033, 18.42249], [4.805097, 8.217828, 0.988775], [3.253524, 6.245458, 1.995184], [3.171311, 9.232358, 2.901722], [5.11815, 7.195641, 4.105708], [3.5426, 5.268216, 13.329222], [3.913888, 8.213825, 12.125236], [2.256126, 6.218399, 11.218698], [5.431202, 9.228356, 10.212289], [3.844977, 7.218823, 9.198976], [2.269427, 5.245033, 8.235955], [5.431202, 8.217828, 7.222642], [3.831676, 6.245458, 6.216233], [3.913888, 9.232358, 5.309695], [4.746861, 3.231498, 14.533209], [6.404624, 1.236072, 15.439747], [6.380647, 4.246029, 16.446156], [4.815773, 2.236497, 17.459469], [3.240223, 0.262707, 18.42249], [6.380647, 3.235501, 0.988775], [4.829074, 1.263132, 1.995184], [4.746861, 4.250032, 2.901722], [6.6937, 2.213315, 4.105708], [5.11815, 0.285889, 13.329222], [5.489438, 3.231498, 12.125236], [3.831676, 1.236072, 11.218698], [7.006752, 4.246029, 10.212289], [5.420527, 2.236497, 9.198976], [3.844977, 0.262707, 8.235955], [7.006752, 3.235501, 7.222642], [5.407226, 1.263132, 6.216233], [5.489438, 4.250032, 5.309695], [6.322411, 8.213825, 14.533209], [7.980174, 6.218399, 15.439747], [7.956197, 9.228356, 16.446156], [6.391323, 7.218823, 17.459469], [4.815773, 5.245033, 18.42249], [7.956197, 8.217828, 0.988775], [6.404624, 6.245458, 1.995184], [6.322411, 9.232358, 2.901722], [8.26925, 7.195641, 4.105708], [6.6937, 5.268216, 13.329222], [7.064988, 8.213825, 12.125236], [5.407226, 6.218399, 11.218698], [8.582302, 9.228356, 10.212289], [6.996077, 7.218823, 9.198976], [5.420527, 5.245033, 8.235955], [8.582302, 8.217828, 7.222642], [6.982776, 6.245458, 6.216233], [7.064988, 9.232358, 5.309695], [7.897961, 3.231498, 14.533209], [0.102424, 1.236072, 15.439747], [0.078447, 4.246029, 16.446156], [7.966873, 2.236497, 17.459469], [6.391323, 0.262707, 18.42249], [0.078447, 3.235501, 0.988775], [7.980174, 1.263132, 1.995184], [7.897961, 4.250032, 2.901722], [0.3915, 2.213315, 4.105708], [8.26925, 0.285889, 13.329222], [8.640538, 3.231498, 12.125236], [6.982776, 1.236072, 11.218698], [0.704552, 4.246029, 10.212289], [8.571627, 2.236497, 9.198976], [6.996077, 0.262707, 8.235955], [0.704552, 3.235501, 7.222642], [8.558326, 1.263132, 6.216233], [8.640538, 4.250032, 5.309695], [0.020211, 8.213825, 14.533209], [1.677974, 6.218399, 15.439747], [1.653997, 9.228356, 16.446156], [0.089123, 7.218823, 17.459469], [7.966873, 5.245033, 18.42249], [1.653997, 8.217828, 0.988775], [0.102424, 6.245458, 1.995184], [0.020211, 9.232358, 2.901722], [1.96705, 7.195641, 4.105708], [0.3915, 5.268216, 13.329222], [0.762788, 8.213825, 12.125236], [8.558326, 6.218399, 11.218698], [2.280102, 9.228356, 10.212289], [0.693877, 7.218823, 9.198976], [8.571627, 5.245033, 8.235955], [2.280102, 8.217828, 7.222642], [0.680576, 6.245458, 6.216233], [0.762788, 9.232358, 5.309695]]}, "relaxed_by_dft_angstrom": {"symbols": ["Mo", "Mo", "Mo", "Mo", "Mo", "Mo", "Mo", "Mo", "Mo", "Mo", "Mo", "Mo", "Mo", "Mo", "Mo", "Mo", "Mo", "Mo", "Mo", "Mo", "Mo", "Mo", "Mo", "Mo", "Mo", "Mo", "Mo", "Mo", "Mo", "Mo", "Mo", "Mo", "Mo", "Mo", "Mo", "Mo", "Mo", "Mo", "Mo", "Mo", "Mo", "Mo", "Mo", "Mo", "Mo", "Mo", "Mo", "Mo", "Mo", "Mo", "Mo", "Mo", "Mo", "Mo", "Mo", "Mo", "Mo", "Mo", "Mo", "Mo", "Mo", "Mo", "Mo", "Mo", "Mo", "Mo", "Mo", "Mo", "Mo", "Mo", "Mo", "Mo", "Mo", "Mo", "Mo", "Mo", "Mo", "Mo", "Mo", "Mo", "Mo", "Mo", "Mo", "Mo", "Mo", "Mo", "Mo", "Mo", "Mo", "Mo", "Mo", "Mo", "Mo", "Mo", "Mo", "Mo", "Mo", "Mo", "Mo", "Mo", "Mo", "Mo", "Mo", "Mo", "Mo", "Mo", "Mo", "Mo"], "cell": [[9.4533, 0.0, 0.0], [0.0, 9.964653, 0.0], [0.0, 0.0, 18.447028]], "positions": [[1.545399, 3.231397, 14.525687], [3.215386, 1.236383, 15.444027], [3.210681, 4.246553, 16.451432], [1.638104, 2.239576, 17.453276], [0.062554, 0.259628, 18.428683], [3.210681, 3.234977, 0.983498], [1.639836, 1.262821, 1.990903], [1.545399, 4.250133, 2.909244], [3.5426, 2.216938, 4.105708], [1.96705, 0.282266, 13.329222], [2.388701, 3.231397, 12.132758], [0.718713, 1.236383, 11.214417], [3.874518, 4.246553, 10.207012], [2.295996, 2.239576, 9.205169], [0.720446, 0.259628, 8.229762], [3.874518, 3.234977, 7.227918], [2.294263, 1.262821, 6.220513], [2.388701, 4.250133, 5.302173], [3.120949, 8.213724, 14.525687], [4.790936, 6.218709, 15.444027], [4.786231, 9.22888, 16.451432], [3.213654, 7.221902, 17.453276], [1.638104, 5.241955, 18.428683], [4.786231, 8.217304, 0.983498], [3.215386, 6.245147, 1.990903], [3.120949, 9.23246, 2.909244], [5.11815, 7.199264, 4.105708], [3.5426, 5.264593, 13.329222], [3.964251, 8.213724, 12.132758], [2.294263, 6.218709, 11.214417], [5.450068, 9.22888, 10.207012], [3.871546, 7.221902, 9.205169], [2.295996, 5.241955, 8.229762], [5.450068, 8.217304, 7.227918], [3.869813, 6.245147, 6.220513], [3.964251, 9.23246, 5.302173], [4.696499, 3.231397, 14.525687], [6.366486, 1.236383, 15.444027], [6.361781, 4.246553, 16.451432], [4.789204, 2.239576, 17.453276], [3.213654, 0.259628, 18.428683], [6.361781, 3.234977, 0.983498], [4.790936, 1.262821, 1.990903], [4.696499, 4.250133, 2.909244], [6.6937, 2.216938, 4.105708], [5.11815, 0.282266, 13.329222], [5.539801, 3.231397, 12.132758], [3.869813, 1.236383, 11.214417], [7.025618, 4.246553, 10.207012], [5.447096, 2.239576, 9.205169], [3.871546, 0.259628, 8.229762], [7.025618, 3.234977, 7.227918], [5.445363, 1.262821, 6.220513], [5.539801, 4.250133, 5.302173], [6.272049, 8.213724, 14.525687], [7.942036, 6.218709, 15.444027], [7.937331, 9.22888, 16.451432], [6.364754, 7.221902, 17.453276], [4.789204, 5.241955, 18.428683], [7.937331, 8.217304, 0.983498], [6.366486, 6.245147, 1.990903], [6.272049, 9.23246, 2.909244], [8.26925, 7.199264, 4.105708], [6.6937, 5.264593, 13.329222], [7.115351, 8.213724, 12.132758], [5.445363, 6.218709, 11.214417], [8.601168, 9.22888, 10.207012], [7.022646, 7.221902, 9.205169], [5.447096, 5.241955, 8.229762], [8.601168, 8.217304, 7.227918], [7.020913, 6.245147, 6.220513], [7.115351, 9.23246, 5.302173], [7.847599, 3.231397, 14.525687], [0.064286, 1.236383, 15.444027], [0.059581, 4.246553, 16.451432], [7.940304, 2.239576, 17.453276], [6.364754, 0.259628, 18.428683], [0.059581, 3.234977, 0.983498], [7.942036, 1.262821, 1.990903], [7.847599, 4.250133, 2.909244], [0.3915, 2.216938, 4.105708], [8.26925, 0.282266, 13.329222], [8.690901, 3.231397, 12.132758], [7.020913, 1.236383, 11.214417], [0.723418, 4.246553, 10.207012], [8.598196, 2.239576, 9.205169], [7.022646, 0.259628, 8.229762], [0.723418, 3.234977, 7.227918], [8.596463, 1.262821, 6.220513], [8.690901, 4.250133, 5.302173], [-0.030151, 8.213724, 14.525687], [1.639836, 6.218709, 15.444027], [1.635131, 9.22888, 16.451432], [0.062554, 7.221902, 17.453276], [7.940304, 5.241955, 18.428683], [1.635131, 8.217304, 0.983498], [0.064286, 6.245147, 1.990903], [-0.030151, 9.23246, 2.909244], [1.96705, 7.199264, 4.105708], [0.3915, 5.264593, 13.329222], [0.813151, 8.213724, 12.132758], [8.596463, 6.218709, 11.214417], [2.298968, 9.22888, 10.207012], [0.720446, 7.221902, 9.205169], [8.598196, 5.241955, 8.229762], [2.298968, 8.217304, 7.227918], [0.718713, 6.245147, 6.220513], [0.813151, 9.23246, 5.302173]]}}, {"cell": "Σ5(310) tilt boundary with one Sc", "site": "in place of one Mo, 0.1 Å from site 1, 14 neighbours at 2.70–3.33 Å and the next at 4.12", "energy_from_the_grain_eV": -0.309, "k_mesh": [4, 3, 2], "energy_eV": -533652.0592878393, "stress_GPa": [[2.8051, -0.0, 0.072], [-0.0, 1.4438, -0.0], [0.072, -0.0, -0.2776]], "total_site_moment_bohr_magnetons": 0.0, "start_made_by": "relaxation in the learned potential PET-OMat", "start_angstrom": {"symbols": ["Mo", "Mo", "Mo", "Mo", "Mo", "Mo", "Mo", "Mo", "Mo", "Mo", "Mo", "Mo", "Mo", "Mo", "Mo", "Mo", "Mo", "Mo", "Mo", "Mo", "Mo", "Mo", "Mo", "Mo", "Mo", "Mo", "Mo", "Mo", "Mo", "Mo", "Mo", "Mo", "Mo", "Mo", "Mo", "Mo", "Mo", "Mo", "Mo", "Mo", "Mo", "Mo", "Mo", "Mo", "Sc", "Mo", "Mo", "Mo", "Mo", "Mo", "Mo", "Mo", "Mo", "Mo", "Mo", "Mo", "Mo", "Mo", "Mo", "Mo", "Mo", "Mo", "Mo", "Mo", "Mo", "Mo", "Mo", "Mo", "Mo", "Mo", "Mo", "Mo", "Mo", "Mo", "Mo", "Mo", "Mo", "Mo", "Mo", "Mo", "Mo", "Mo", "Mo", "Mo", "Mo", "Mo", "Mo", "Mo", "Mo", "Mo", "Mo", "Mo", "Mo", "Mo", "Mo", "Mo", "Mo", "Mo", "Mo", "Mo", "Mo", "Mo", "Mo", "Mo", "Mo", "Mo", "Mo", "Mo"], "cell": [[9.4533, 0.0, 0.0], [0.0, 9.964653, 0.0], [0.0, 0.0, 18.447028]], "positions": [[1.549874, 3.235589, 14.529699], [3.219231, 1.239588, 15.449698], [3.2159, 4.251925, 16.454204], [1.645934, 2.244142, 17.45586], [0.063161, 0.267459, 18.434324], [3.223196, 3.239028, 0.985161], [1.64422, 1.269127, 1.998273], [1.560031, 4.255465, 2.911038], [3.534409, 2.23384, 4.106974], [1.968191, 0.288486, 13.334997], [2.386509, 3.235589, 12.140296], [0.717151, 1.239588, 11.220296], [3.87109, 4.253472, 10.21797], [2.290449, 2.244142, 9.214135], [0.719446, 0.2632, 8.231272], [3.858378, 3.245981, 7.246845], [2.292162, 1.269127, 6.224693], [2.376353, 4.255465, 5.311929], [3.123797, 8.218736, 14.53283], [4.794739, 6.222946, 15.446595], [4.790393, 9.232183, 16.454589], [3.219822, 7.225735, 17.457986], [1.647685, 5.24702, 18.430778], [4.792284, 8.206496, 0.982436], [3.222522, 6.242387, 1.997966], [3.12272, 9.226731, 2.915769], [5.115542, 7.199882, 4.107134], [3.542582, 5.270249, 13.334594], [3.96114, 8.218595, 12.138093], [2.29116, 6.222474, 11.223483], [5.448373, 9.232329, 10.218246], [3.865606, 7.229379, 9.213047], [2.288699, 5.24702, 8.239217], [5.444597, 8.207601, 7.244116], [3.864989, 6.251929, 6.23054], [3.971621, 9.242664, 5.305475], [4.697066, 3.236035, 14.528661], [6.370926, 1.241047, 15.440619], [6.366736, 4.250505, 16.452861], [4.797453, 2.246216, 17.444773], [3.216937, 0.2632, 18.438723], [6.375493, 3.234725, 0.982554], [4.773337, 1.244413, 1.956417], [4.705877, 4.250406, 2.920323], [6.694841, 2.118965, 4.111483], [5.117694, 0.285041, 13.333847], [5.538845, 3.237332, 12.145837], [3.866057, 1.240143, 11.222691], [7.022945, 4.250505, 10.217134], [5.444061, 2.250322, 9.237254], [3.873223, 0.267459, 8.235671], [7.014188, 3.234725, 7.240413], [5.41404, 1.252497, 6.319294], [5.481034, 4.298558, 5.341984], [6.274298, 8.217131, 14.529442], [7.948172, 6.224582, 15.443794], [7.941308, 9.232329, 16.451749], [6.370956, 7.221749, 17.453102], [4.79674, 5.242838, 18.428818], [7.945084, 8.207601, 0.97885], [6.370356, 6.242301, 1.992942], [6.282637, 9.208635, 2.898416], [8.274141, 7.199882, 4.115833], [6.694841, 5.271118, 13.334997], [7.115386, 8.217131, 12.140552], [5.441511, 6.224582, 11.2262], [8.599288, 9.232183, 10.215406], [7.018728, 7.221749, 9.216893], [5.441496, 5.245174, 8.250108], [8.597397, 8.206496, 7.240531], [7.019327, 6.242301, 6.230024], [7.107046, 9.208635, 5.32455], [7.850838, 3.237332, 14.524158], [0.070326, 1.240143, 15.447302], [0.065291, 4.253472, 16.452024], [7.945623, 2.250322, 17.43274], [6.363839, 0.257997, 18.416394], [0.078003, 3.245981, 0.976122], [7.975643, 1.252497, 1.903672], [7.908649, 4.298558, 2.880983], [0.401973, 2.23384, 4.115993], [8.271988, 0.285041, 13.336148], [8.692617, 3.236035, 12.141334], [7.018757, 1.241047, 11.229375], [0.720481, 4.251925, 10.215791], [8.59223, 2.246216, 9.225222], [7.025844, 0.257997, 8.253601], [0.713185, 3.239028, 7.237806], [8.616346, 1.244413, 6.266549], [8.683806, 4.250406, 5.302643], [-0.024757, 8.218595, 14.531901], [1.645222, 6.222474, 15.446511], [1.641126, 9.231067, 16.446415], [0.070778, 7.229379, 17.456948], [7.948187, 5.245174, 18.419886], [1.642902, 8.229203, 0.985894], [0.071394, 6.251929, 1.992426], [-0.035237, 9.242664, 2.917492], [1.968191, 7.202105, 4.111483], [0.393801, 5.270249, 13.335401], [0.812586, 8.218736, 12.137165], [8.594944, 6.222946, 11.223399], [2.295255, 9.231067, 10.22358], [0.716561, 7.225735, 9.212009], [8.592943, 5.242838, 8.241176], [2.29348, 8.229203, 7.237072], [0.713861, 6.242387, 6.225], [0.813663, 9.226731, 5.307197]]}, "relaxed_by_dft_angstrom": {"symbols": ["Mo", "Mo", "Mo", "Mo", "Mo", "Mo", "Mo", "Mo", "Mo", "Mo", "Mo", "Mo", "Mo", "Mo", "Mo", "Mo", "Mo", "Mo", "Mo", "Mo", "Mo", "Mo", "Mo", "Mo", "Mo", "Mo", "Mo", "Mo", "Mo", "Mo", "Mo", "Mo", "Mo", "Mo", "Mo", "Mo", "Mo", "Mo", "Mo", "Mo", "Mo", "Mo", "Mo", "Mo", "Sc", "Mo", "Mo", "Mo", "Mo", "Mo", "Mo", "Mo", "Mo", "Mo", "Mo", "Mo", "Mo", "Mo", "Mo", "Mo", "Mo", "Mo", "Mo", "Mo", "Mo", "Mo", "Mo", "Mo", "Mo", "Mo", "Mo", "Mo", "Mo", "Mo", "Mo", "Mo", "Mo", "Mo", "Mo", "Mo", "Mo", "Mo", "Mo", "Mo", "Mo", "Mo", "Mo", "Mo", "Mo", "Mo", "Mo", "Mo", "Mo", "Mo", "Mo", "Mo", "Mo", "Mo", "Mo", "Mo", "Mo", "Mo", "Mo", "Mo", "Mo", "Mo", "Mo", "Mo"], "cell": [[9.4533, 0.0, 0.0], [0.0, 9.964653, 0.0], [0.0, 0.0, 18.447028]], "positions": [[1.544794, 3.234998, 14.524816], [3.21984, 1.236954, 15.451856], [3.209715, 4.250434, 16.451989], [1.639646, 2.242963, 17.452222], [0.058688, 0.267805, 18.432572], [3.213895, 3.237963, 0.983019], [1.642729, 1.270816, 1.998303], [1.550381, 4.254819, 2.913662], [3.526238, 2.231651, 4.105037], [1.968191, 0.287628, 13.334997], [2.391589, 3.234998, 12.145179], [0.716542, 1.236954, 11.218139], [3.875468, 4.252048, 10.219726], [2.296737, 2.242963, 9.217773], [0.724361, 0.262122, 8.231526], [3.868278, 3.242119, 7.245002], [2.293653, 1.270816, 6.224664], [2.386002, 4.254819, 5.309304], [3.11582, 8.2183, 14.53108], [4.794516, 6.221198, 15.446923], [4.785339, 9.230368, 16.452155], [3.21368, 7.223879, 17.458153], [1.640447, 5.243966, 18.431956], [4.787175, 8.203274, 0.982875], [3.222082, 6.241577, 1.995298], [3.119108, 9.227608, 2.916744], [5.108312, 7.210055, 4.101278], [3.543722, 5.272052, 13.335954], [3.969571, 8.218868, 12.141969], [2.291715, 6.220573, 11.225113], [5.454782, 9.231514, 10.220336], [3.87395, 7.227697, 9.212848], [2.295936, 5.243966, 8.238038], [5.451088, 8.207607, 7.24098], [3.868376, 6.249736, 6.232853], [3.973646, 9.251738, 5.302627], [4.692072, 3.236203, 14.524416], [6.370654, 1.240432, 15.44108], [6.361383, 4.249835, 16.450229], [4.793179, 2.245322, 17.444307], [3.212022, 0.262122, 18.438468], [6.366266, 3.234436, 0.985678], [4.7762, 1.249539, 1.955505], [4.701388, 4.249931, 2.921824], [6.694841, 2.137954, 4.111483], [5.117818, 0.285977, 13.33323], [5.542215, 3.238273, 12.146415], [3.864848, 1.238445, 11.220932], [7.028299, 4.249835, 10.219765], [5.450352, 2.249626, 9.236829], [3.877695, 0.267805, 8.237422], [7.023416, 3.234436, 7.237288], [5.419492, 1.248249, 6.318831], [5.4747, 4.306076, 5.347391], [6.267866, 8.217303, 14.527983], [7.947864, 6.224221, 15.442389], [7.934901, 9.231514, 16.449659], [6.364787, 7.219555, 17.452879], [4.791012, 5.24188, 18.427152], [7.938594, 8.207607, 0.981986], [6.369105, 6.243501, 1.997653], [6.27177, 9.21469, 2.898209], [8.281371, 7.210055, 4.121689], [6.694841, 5.268446, 13.334997], [7.121817, 8.217303, 12.142012], [5.441819, 6.224221, 11.227606], [8.604344, 9.230368, 10.217839], [7.024896, 7.219555, 9.217116], [5.446385, 5.246011, 8.253807], [8.602508, 8.203274, 7.240092], [7.020578, 6.243501, 6.225313], [7.117913, 9.21469, 5.324757], [7.847468, 3.238273, 14.523579], [0.071535, 1.238445, 15.449062], [0.060914, 4.252048, 16.450268], [7.939331, 2.249626, 17.433166], [6.359891, 0.254212, 18.414937], [0.068105, 3.242119, 0.977964], [7.970191, 1.248249, 1.904135], [7.914982, 4.306076, 2.875575], [0.410144, 2.231651, 4.11793], [8.271865, 0.285977, 13.336765], [8.697611, 3.236203, 12.145579], [7.019028, 1.240432, 11.228915], [0.726668, 4.250434, 10.218006], [8.596503, 2.245322, 9.225688], [7.029792, 0.254212, 8.255057], [0.722487, 3.237963, 7.239947], [8.613483, 1.249539, 6.267461], [8.688295, 4.249931, 5.301142], [-0.033189, 8.218868, 14.528025], [1.644668, 6.220573, 15.444882], [1.635511, 9.232004, 16.445803], [0.062433, 7.227697, 17.457147], [7.943298, 5.246011, 18.416188], [1.63446, 8.226589, 0.989155], [0.068006, 6.249736, 1.990114], [-0.037264, 9.251738, 2.920339], [1.968191, 7.200758, 4.111483], [0.39266, 5.272052, 13.334041], [0.820563, 8.2183, 12.138915], [8.595167, 6.221198, 11.223072], [2.300872, 9.232004, 10.224191], [0.722703, 7.223879, 9.211842], [8.598671, 5.24188, 8.242842], [2.301922, 8.226589, 7.233812], [0.7143, 6.241577, 6.227668], [0.817274, 9.227608, 5.306223]]}}, {"cell": "Σ5(310) tilt boundary with one Sc", "site": "in place of one Mo, 0.2 Å from site 2, with like sites only 2.54 Å apart, 13 neighbours at 2.58–3.23 Å and the next at 3.78", "energy_from_the_grain_eV": -0.085, "k_mesh": [4, 3, 2], "energy_eV": -533651.8366465434, "stress_GPa": [[2.9355, -0.1695, -0.0867], [-0.1695, 1.4672, 0.2332], [-0.0867, 0.2332, -0.1713]], "total_site_moment_bohr_magnetons": 0.0, "start_made_by": "relaxation in the learned potential PET-OMat", "start_angstrom": {"symbols": ["Mo", "Mo", "Mo", "Mo", "Mo", "Mo", "Mo", "Mo", "Mo", "Mo", "Mo", "Mo", "Mo", "Mo", "Mo", "Mo", "Mo", "Mo", "Mo", "Mo", "Mo", "Mo", "Mo", "Mo", "Mo", "Mo", "Mo", "Mo", "Mo", "Mo", "Mo", "Mo", "Mo", "Mo", "Mo", "Mo", "Mo", "Mo", "Mo", "Mo", "Mo", "Mo", "Mo", "Mo", "Mo", "Mo", "Mo", "Mo", "Mo", "Mo", "Mo", "Mo", "Mo", "Mo", "Mo", "Mo", "Mo", "Mo", "Mo", "Mo", "Mo", "Sc", "Mo", "Mo", "Mo", "Mo", "Mo", "Mo", "Mo", "Mo", "Mo", "Mo", "Mo", "Mo", "Mo", "Mo", "Mo", "Mo", "Mo", "Mo", "Mo", "Mo", "Mo", "Mo", "Mo", "Mo", "Mo", "Mo", "Mo", "Mo", "Mo", "Mo", "Mo", "Mo", "Mo", "Mo", "Mo", "Mo", "Mo", "Mo", "Mo", "Mo", "Mo", "Mo", "Mo", "Mo", "Mo", "Mo"], "cell": [[9.4533, 0.0, 0.0], [0.0, 9.964653, 0.0], [0.0, 0.0, 18.447028]], "positions": [[1.544959, 3.242185, 14.527441], [3.212893, 1.253372, 15.438289], [3.208016, 4.268519, 16.454604], [1.633496, 2.260251, 17.447911], [0.055293, 0.282645, 18.425371], [3.211729, 3.249988, 0.980586], [1.630562, 1.284885, 1.983529], [1.546345, 4.263349, 2.912666], [3.562109, 2.197123, 4.106898], [1.967882, 0.285461, 13.331705], [2.394603, 3.225485, 12.139386], [0.722625, 1.227421, 11.217475], [3.880055, 4.23259, 10.214629], [2.3035, 2.223766, 9.209083], [0.730227, 0.244992, 8.236158], [3.881484, 3.208836, 7.234167], [2.307556, 1.24096, 6.217511], [2.396327, 4.227248, 5.305861], [3.122296, 8.226454, 14.535746], [4.789333, 6.234678, 15.445895], [4.782541, 9.250481, 16.444598], [3.211519, 7.243537, 17.462628], [1.630299, 5.274937, 18.425673], [4.762088, 8.232364, 0.961423], [3.215317, 6.257465, 1.99436], [3.085962, 9.247674, 2.917119], [5.0934, 7.094998, 4.170455], [3.54187, 5.271359, 13.336741], [3.969884, 8.208608, 12.144497], [2.295102, 6.210647, 11.216829], [5.455782, 9.218082, 10.218788], [3.877933, 7.206306, 9.220032], [2.302717, 5.221655, 8.238831], [5.44836, 8.191662, 7.256095], [3.874171, 6.217496, 6.241694], [3.966555, 9.181985, 5.313846], [4.695055, 3.248091, 14.521197], [6.364057, 1.250864, 15.448482], [6.360335, 4.26694, 16.449506], [4.785775, 2.266397, 17.426907], [3.200896, 0.278333, 18.41716], [6.364895, 3.272802, 0.974859], [4.745539, 1.347468, 1.915244], [4.695675, 4.268643, 2.91821], [6.720054, 2.268709, 4.108952], [5.119039, 0.287966, 13.330659], [5.54484, 3.2253, 12.135987], [3.872038, 1.227908, 11.216529], [7.033104, 4.232705, 10.21399], [5.454461, 2.221501, 9.206462], [3.881381, 0.242055, 8.234122], [7.034631, 3.209063, 7.236564], [5.461075, 1.230678, 6.201982], [5.535545, 4.224356, 5.318017], [6.272113, 8.227936, 14.5292], [7.937894, 6.234902, 15.447189], [7.931755, 9.25243, 16.445854], [6.361103, 7.244239, 17.453254], [4.786177, 5.258421, 18.429866], [7.946063, 8.23743, 0.965118], [6.364865, 6.283231, 1.992954], [6.20659, 9.349841, 3.023482], [8.280332, 7.20343, 4.122497], [6.69549, 5.268486, 13.332851], [7.121749, 8.206993, 12.141593], [5.445583, 6.210064, 11.222087], [8.608822, 9.216065, 10.21562], [7.02963, 7.203856, 9.221253], [5.455198, 5.21882, 8.242972], [8.606765, 8.198537, 7.244759], [7.025437, 6.204993, 6.235989], [7.148942, 9.171211, 5.416497], [7.848127, 3.245715, 14.524237], [0.06051, 1.252318, 15.440359], [0.057877, 4.269281, 16.454645], [7.938192, 2.265331, 17.439873], [6.35661, 0.274727, 18.447189], [0.060656, 3.256543, 0.984103], [7.96449, 1.333346, 1.964496], [7.849701, 4.288314, 2.913547], [0.408994, 2.218068, 4.112053], [8.272193, 0.2834, 13.330612], [8.696755, 3.222498, 12.137769], [7.024313, 1.228957, 11.222699], [0.730256, 4.231606, 10.212474], [8.605501, 2.224537, 9.210362], [7.029668, 0.247211, 8.252302], [0.731851, 3.216024, 7.231382], [8.610233, 1.248117, 6.224048], [8.69935, 4.241312, 5.310437], [-0.028551, 8.224448, 14.538338], [1.637797, 6.232161, 15.430727], [1.630643, 9.246349, 16.455891], [0.054577, 7.246129, 17.469148], [7.931185, 5.261417, 18.430952], [1.63047, 8.23989, 0.991864], [0.065111, 6.264339, 1.99458], [-0.04073, 9.253558, 2.907133], [1.96678, 7.188553, 4.111852], [0.393049, 5.267087, 13.334822], [0.820098, 8.207318, 12.145999], [8.598412, 6.209425, 11.222006], [2.305074, 9.217349, 10.216682], [0.731704, 7.204422, 9.224343], [8.606472, 5.226171, 8.2395], [2.299713, 8.199815, 7.238588], [0.727439, 6.22709, 6.232164], [0.821558, 9.215861, 5.308565]]}, "relaxed_by_dft_angstrom": {"symbols": ["Mo", "Mo", "Mo", "Mo", "Mo", "Mo", "Mo", "Mo", "Mo", "Mo", "Mo", "Mo", "Mo", "Mo", "Mo", "Mo", "Mo", "Mo", "Mo", "Mo", "Mo", "Mo", "Mo", "Mo", "Mo", "Mo", "Mo", "Mo", "Mo", "Mo", "Mo", "Mo", "Mo", "Mo", "Mo", "Mo", "Mo", "Mo", "Mo", "Mo", "Mo", "Mo", "Mo", "Mo", "Mo", "Mo", "Mo", "Mo", "Mo", "Mo", "Mo", "Mo", "Mo", "Mo", "Mo", "Mo", "Mo", "Mo", "Mo", "Mo", "Mo", "Sc", "Mo", "Mo", "Mo", "Mo", "Mo", "Mo", "Mo", "Mo", "Mo", "Mo", "Mo", "Mo", "Mo", "Mo", "Mo", "Mo", "Mo", "Mo", "Mo", "Mo", "Mo", "Mo", "Mo", "Mo", "Mo", "Mo", "Mo", "Mo", "Mo", "Mo", "Mo", "Mo", "Mo", "Mo", "Mo", "Mo", "Mo", "Mo", "Mo", "Mo", "Mo", "Mo", "Mo", "Mo", "Mo", "Mo"], "cell": [[9.4533, 0.0, 0.0], [0.0, 9.964653, 0.0], [0.0, 0.0, 18.447028]], "positions": [[1.541127, 3.239939, 14.524117], [3.212725, 1.254159, 15.44091], [3.204463, 4.267439, 16.453097], [1.631204, 2.257018, 17.448747], [0.055342, 0.278016, 18.422469], [3.207867, 3.245638, 0.9795], [1.633823, 1.280668, 1.985162], [1.546185, 4.255465, 2.911022], [3.572933, 2.198009, 4.106283], [1.966235, 0.28883, 13.329019], [2.392903, 3.230566, 12.140004], [0.719279, 1.228346, 11.218829], [3.881964, 4.233928, 10.215842], [2.306357, 2.22435, 9.210571], [0.731329, 0.246902, 8.239341], [3.887275, 3.212364, 7.231192], [2.308052, 1.244597, 6.221987], [2.405181, 4.234835, 5.299146], [3.121924, 8.229171, 14.537808], [4.791366, 6.235144, 15.446409], [4.776729, 9.250216, 16.439924], [3.208044, 7.241684, 17.462462], [1.627585, 5.272306, 18.42546], [4.751475, 8.230598, 0.95867], [3.211171, 6.251604, 1.993766], [3.081389, 9.243463, 2.923716], [5.092205, 7.116646, 4.181766], [3.537376, 5.273629, 13.337181], [3.976795, 8.204728, 12.148933], [2.294587, 6.208674, 11.214314], [5.457868, 9.219821, 10.221233], [3.880253, 7.208913, 9.219882], [2.30313, 5.222766, 8.242304], [5.453803, 8.199367, 7.252497], [3.876556, 6.217633, 6.243023], [3.958332, 9.183135, 5.320609], [4.691279, 3.249876, 14.517692], [6.364416, 1.252672, 15.443389], [6.356493, 4.263399, 16.446461], [4.782584, 2.26184, 17.426547], [3.196628, 0.274702, 18.418409], [6.359641, 3.2663, 0.974861], [4.748012, 1.343198, 1.921754], [4.703045, 4.260759, 2.916237], [6.735834, 2.255632, 4.110287], [5.115201, 0.290141, 13.330333], [5.543629, 3.228997, 12.135426], [3.869666, 1.227629, 11.219834], [7.034874, 4.233274, 10.214244], [5.457319, 2.223915, 9.208539], [3.883697, 0.245602, 8.238633], [7.040897, 3.214391, 7.233427], [5.460974, 1.235054, 6.211083], [5.54669, 4.231609, 5.313903], [6.269916, 8.227359, 14.526515], [7.939497, 6.236016, 15.448617], [7.925223, 9.252182, 16.440893], [6.35667, 7.237841, 17.452864], [4.783624, 5.25323, 18.427414], [7.935683, 8.234555, 0.961824], [6.362388, 6.277543, 1.993606], [6.21461, 9.33903, 3.013258], [8.279943, 7.198428, 4.114975], [6.691739, 5.267892, 13.33445], [7.12784, 8.207412, 12.14494], [5.445223, 6.210378, 11.220299], [8.611203, 9.215974, 10.218555], [7.030059, 7.20722, 9.221825], [5.457242, 5.223172, 8.243309], [8.606689, 8.204848, 7.241449], [7.026766, 6.214061, 6.240123], [7.155782, 9.186791, 5.405522], [7.84451, 3.24629, 14.521776], [0.062574, 1.252051, 15.441039], [0.054029, 4.264776, 16.454738], [7.934882, 2.261897, 17.439639], [6.35541, 0.271005, 18.439812], [0.057649, 3.250475, 0.983512], [7.964704, 1.321811, 1.963482], [7.842663, 4.285712, 2.914012], [0.415992, 2.22379, 4.117761], [8.270595, 0.285151, 13.329472], [8.69687, 3.22352, 12.137337], [7.021878, 1.228607, 11.223708], [0.731224, 4.232811, 10.211344], [8.60783, 2.226446, 9.211484], [7.032501, 0.250051, 8.254237], [0.735783, 3.218217, 7.226157], [8.613469, 1.250766, 6.222475], [8.704175, 4.251293, 5.30547], [-0.031869, 8.22453, 14.538854], [1.639303, 6.235566, 15.428332], [1.625953, 9.243531, 16.455923], [0.051958, 7.241968, 17.465958], [7.928693, 5.257858, 18.431267], [1.624894, 8.236165, 0.99139], [0.063811, 6.257832, 1.995297], [-0.049332, 9.24964, 2.912327], [1.97052, 7.190921, 4.11482], [0.387439, 5.264317, 13.334533], [0.826999, 8.206377, 12.15251], [8.597204, 6.20711, 11.220219], [2.307699, 9.217805, 10.222386], [0.732694, 7.207066, 9.226493], [8.606411, 5.229413, 8.237819], [2.301754, 8.202681, 7.24098], [0.730284, 6.23086, 6.239245], [0.82681, 9.21702, 5.307628]]}}, {"cell": "Σ5(310) tilt boundary with one Sc", "site": "in place of one Mo, 0.1 Å from site 3, 13 neighbours at 2.70–3.22 Å and the next at 3.84", "energy_from_the_grain_eV": 0.156, "k_mesh": [4, 3, 2], "energy_eV": -533651.5987284571, "stress_GPa": [[2.7, 0.0449, 0.048], [0.0449, 1.3652, -0.2259], [0.048, -0.2259, -0.0251]], "total_site_moment_bohr_magnetons": 0.0, "start_made_by": "relaxation in the learned potential PET-OMat", "start_angstrom": {"symbols": ["Mo", "Mo", "Mo", "Mo", "Mo", "Mo", "Mo", "Mo", "Mo", "Mo", "Mo", "Mo", "Mo", "Mo", "Mo", "Mo", "Mo", "Mo", "Mo", "Mo", "Mo", "Mo", "Mo", "Mo", "Mo", "Mo", "Mo", "Mo", "Mo", "Mo", "Mo", "Mo", "Mo", "Mo", "Mo", "Mo", "Mo", "Mo", "Mo", "Mo", "Mo", "Mo", "Sc", "Mo", "Mo", "Mo", "Mo", "Mo", "Mo", "Mo", "Mo", "Mo", "Mo", "Mo", "Mo", "Mo", "Mo", "Mo", "Mo", "Mo", "Mo", "Mo", "Mo", "Mo", "Mo", "Mo", "Mo", "Mo", "Mo", "Mo", "Mo", "Mo", "Mo", "Mo", "Mo", "Mo", "Mo", "Mo", "Mo", "Mo", "Mo", "Mo", "Mo", "Mo", "Mo", "Mo", "Mo", "Mo", "Mo", "Mo", "Mo", "Mo", "Mo", "Mo", "Mo", "Mo", "Mo", "Mo", "Mo", "Mo", "Mo", "Mo", "Mo", "Mo", "Mo", "Mo", "Mo", "Mo"], "cell": [[9.4533, 0.0, 0.0], [0.0, 9.964653, 0.0], [0.0, 0.0, 18.447028]], "positions": [[1.545892, 3.227739, 14.528086], [3.219821, 1.232904, 15.441851], [3.21235, 4.239358, 16.444422], [1.640399, 2.230189, 17.455459], [0.06194, 0.253296, 18.431528], [3.195889, 3.251108, 0.970205], [1.644902, 1.252183, 1.999287], [1.541926, 4.253133, 2.916402], [3.489701, 2.305181, 4.187199], [1.967759, 0.283532, 13.338235], [2.387712, 3.238093, 12.138055], [0.718201, 1.24611, 11.222619], [3.873972, 4.260202, 10.218265], [2.295735, 2.251909, 9.21594], [0.719276, 0.271064, 8.236982], [3.874465, 3.254306, 7.250561], [2.290121, 1.279762, 6.23633], [2.378124, 4.267923, 5.32359], [3.121014, 8.210259, 14.525786], [4.792765, 6.2127, 15.444231], [4.788545, 9.221652, 16.452559], [3.219878, 7.206177, 17.44824], [1.641099, 5.224723, 18.429911], [4.795367, 8.212745, 0.991475], [3.213871, 6.233698, 1.985133], [3.072939, 9.157741, 2.928805], [5.114039, 7.191991, 4.108448], [3.544031, 5.266699, 13.332862], [3.961685, 8.223036, 12.134857], [2.293817, 6.230014, 11.2234], [5.449073, 9.241611, 10.209422], [3.870635, 7.237197, 9.210907], [2.29494, 5.258041, 8.243357], [5.448821, 8.236784, 7.226538], [3.864283, 6.265338, 6.232248], [3.971654, 9.258218, 5.286298], [4.698603, 3.224862, 14.531367], [6.369558, 1.23216, 15.441511], [6.362376, 4.239047, 16.441735], [4.792751, 2.225323, 17.473999], [3.198536, 0.235626, 18.416014], [6.390544, 3.254761, 0.964447], [4.79952, 1.245784, 2.092341], [4.695331, 4.256558, 2.909181], [6.757236, 2.27767, 4.154171], [5.118684, 0.284022, 13.334285], [5.538508, 3.238809, 12.135532], [3.869629, 1.246537, 11.220257], [7.023998, 4.259807, 10.216093], [5.44687, 2.251941, 9.209339], [3.871205, 0.273074, 8.231465], [7.022557, 3.254255, 7.241252], [5.445208, 1.288727, 6.213658], [5.538225, 4.275298, 5.313541], [6.271518, 8.209797, 14.525302], [7.94389, 6.212693, 15.448895], [7.940334, 9.222391, 16.455987], [6.366557, 7.205426, 17.448236], [4.789142, 5.237479, 18.425749], [7.950676, 8.194562, 0.97043], [6.364746, 6.227176, 1.983903], [6.355397, 9.132368, 2.921523], [8.271244, 7.20119, 4.103898], [6.695222, 5.266728, 13.33264], [7.112337, 8.222846, 12.13428], [5.444155, 6.231251, 11.222232], [8.599613, 9.240879, 10.210687], [7.020393, 7.236761, 9.210171], [5.445659, 5.258428, 8.239686], [8.600711, 8.23162, 7.231714], [7.016885, 6.261863, 6.228074], [7.123198, 9.252828, 5.307917], [7.849066, 3.227762, 14.527394], [0.067737, 1.229094, 15.448504], [0.061424, 4.235884, 16.4547], [7.945228, 2.227254, 17.455217], [6.38412, 0.23307, 18.411554], [0.066836, 3.222578, 0.98943], [7.939433, 1.248866, 2.008677], [7.85711, 4.255423, 2.908887], [0.399669, 2.213612, 4.111649], [8.269107, 0.283858, 13.337255], [8.689797, 3.238812, 12.137037], [7.020051, 1.246838, 11.221161], [0.722169, 4.259061, 10.216783], [8.595887, 2.252024, 9.216228], [7.019587, 0.2761, 8.233598], [0.71725, 3.248721, 7.245699], [8.601028, 1.278202, 6.238379], [8.696359, 4.261975, 5.308441], [-0.033714, 8.207155, 14.514913], [1.641229, 6.21441, 15.449171], [1.640921, 9.224502, 16.459311], [0.067063, 7.219357, 17.44614], [7.93653, 5.218989, 18.428502], [1.640587, 8.200599, 0.977077], [0.064037, 6.235037, 1.989352], [-0.014115, 9.224076, 2.902187], [1.957936, 7.174759, 4.114757], [0.39275, 5.266229, 13.334106], [0.810897, 8.222018, 12.135274], [8.595085, 6.230433, 11.223501], [2.299165, 9.241012, 10.210468], [0.719333, 7.23704, 9.214613], [8.595811, 5.257277, 8.239063], [2.299341, 8.234652, 7.229017], [0.706623, 6.263365, 6.242916], [0.814785, 9.24161, 5.300154]]}, "relaxed_by_dft_angstrom": {"symbols": ["Mo", "Mo", "Mo", "Mo", "Mo", "Mo", "Mo", "Mo", "Mo", "Mo", "Mo", "Mo", "Mo", "Mo", "Mo", "Mo", "Mo", "Mo", "Mo", "Mo", "Mo", "Mo", "Mo", "Mo", "Mo", "Mo", "Mo", "Mo", "Mo", "Mo", "Mo", "Mo", "Mo", "Mo", "Mo", "Mo", "Mo", "Mo", "Mo", "Mo", "Mo", "Mo", "Sc", "Mo", "Mo", "Mo", "Mo", "Mo", "Mo", "Mo", "Mo", "Mo", "Mo", "Mo", "Mo", "Mo", "Mo", "Mo", "Mo", "Mo", "Mo", "Mo", "Mo", "Mo", "Mo", "Mo", "Mo", "Mo", "Mo", "Mo", "Mo", "Mo", "Mo", "Mo", "Mo", "Mo", "Mo", "Mo", "Mo", "Mo", "Mo", "Mo", "Mo", "Mo", "Mo", "Mo", "Mo", "Mo", "Mo", "Mo", "Mo", "Mo", "Mo", "Mo", "Mo", "Mo", "Mo", "Mo", "Mo", "Mo", "Mo", "Mo", "Mo", "Mo", "Mo", "Mo", "Mo", "Mo"], "cell": [[9.4533, 0.0, 0.0], [0.0, 9.964653, 0.0], [0.0, 0.0, 18.447028]], "positions": [[1.544707, 3.230703, 14.52743], [3.22438, 1.231862, 15.438332], [3.211538, 4.237415, 16.439533], [1.63914, 2.229474, 17.451498], [0.06491, 0.254767, 18.43339], [3.190449, 3.254416, 0.967776], [1.65075, 1.253513, 1.994663], [1.536524, 4.245903, 2.918264], [3.486657, 2.298151, 4.193668], [1.966575, 0.281632, 13.338004], [2.389159, 3.237694, 12.13916], [0.716485, 1.245143, 11.223213], [3.874135, 4.258719, 10.218655], [2.29664, 2.252536, 9.213706], [0.719571, 0.273595, 8.237898], [3.877493, 3.253965, 7.245714], [2.282488, 1.281237, 6.233443], [2.386972, 4.273926, 5.321924], [3.119684, 8.207909, 14.524896], [4.795402, 6.211468, 15.444562], [4.786815, 9.217911, 16.449482], [3.223365, 7.205387, 17.45007], [1.640211, 5.222218, 18.428028], [4.793098, 8.2115, 0.992031], [3.218831, 6.232912, 1.988828], [3.078042, 9.1668, 2.934397], [5.11265, 7.180921, 4.118178], [3.545399, 5.265232, 13.329167], [3.962005, 8.225371, 12.137418], [2.291721, 6.230013, 11.223035], [5.44963, 9.241237, 10.20966], [3.870752, 7.237163, 9.21187], [2.293805, 5.257763, 8.243453], [5.451618, 8.235835, 7.228296], [3.864543, 6.26878, 6.236796], [3.972035, 9.247102, 5.282651], [4.696233, 3.224525, 14.527753], [6.375113, 1.231565, 15.436275], [6.361231, 4.238721, 16.43616], [4.79284, 2.223845, 17.468407], [3.197184, 0.235027, 18.410889], [6.386179, 3.25453, 0.963623], [4.803314, 1.244484, 2.090506], [4.703974, 4.256117, 2.908312], [6.752112, 2.274527, 4.163137], [5.119416, 0.281252, 13.334256], [5.540009, 3.23817, 12.137112], [3.868529, 1.245135, 11.220168], [7.025017, 4.259424, 10.21825], [5.447267, 2.252935, 9.20895], [3.871511, 0.275514, 8.229455], [7.023751, 3.255281, 7.239254], [5.437085, 1.283831, 6.209467], [5.538094, 4.280688, 5.311379], [6.270001, 8.207971, 14.525076], [7.945628, 6.212724, 15.452157], [7.937306, 9.219908, 16.456732], [6.369143, 7.201259, 17.447672], [4.791289, 5.234127, 18.424868], [7.950434, 8.191655, 0.975196], [6.36757, 6.225617, 1.980773], [6.353301, 9.131098, 2.923866], [8.256049, 7.208612, 4.096349], [6.69725, 5.267466, 13.331097], [7.114064, 8.227244, 12.137998], [5.441782, 6.231847, 11.223926], [8.598718, 9.24199, 10.212297], [7.021885, 7.237275, 9.212797], [5.446466, 5.259912, 8.241133], [8.601467, 8.232506, 7.233718], [7.017098, 6.264995, 6.231343], [7.13236, 9.259663, 5.308575], [7.846358, 3.2292, 14.526409], [0.073105, 1.227545, 15.452403], [0.059158, 4.23505, 16.452796], [7.9463, 2.226268, 17.451309], [6.389069, 0.231342, 18.405953], [0.06638, 3.223547, 0.990032], [7.937632, 1.247518, 2.005834], [7.850986, 4.253752, 2.912384], [0.391055, 2.220927, 4.117422], [8.267026, 0.2885, 13.342358], [8.691937, 3.239722, 12.13776], [7.018563, 1.246779, 11.219545], [0.722573, 4.260145, 10.21876], [8.596616, 2.253275, 9.216746], [7.018875, 0.277011, 8.23427], [0.718874, 3.253356, 7.245091], [8.595466, 1.282384, 6.240729], [8.698937, 4.267658, 5.309706], [-0.032464, 8.206148, 14.509907], [1.644604, 6.213535, 15.451313], [1.637854, 9.223659, 16.45816], [0.070012, 7.220016, 17.447698], [7.936943, 5.215765, 18.426541], [1.638882, 8.196129, 0.982936], [0.067085, 6.232374, 1.988623], [-0.013362, 9.226909, 2.906408], [1.953003, 7.176876, 4.106986], [0.394195, 5.265746, 13.331362], [0.810806, 8.22345, 12.137226], [8.592344, 6.231479, 11.224894], [2.300234, 9.242048, 10.210359], [0.717828, 7.237273, 9.215513], [8.59394, 5.258521, 8.241381], [2.29651, 8.236286, 7.232387], [0.708539, 6.266113, 6.241971], [0.819072, 9.240898, 5.30093]]}}, {"cell": "clean Σ5(210) tilt boundary", "k_mesh": [4, 5, 2], "energy_eV": -417259.3642981963, "stress_GPa": [[2.1112, -0.0, -0.0], [-0.0, 2.8849, 0.6803], [-0.0, 0.6803, 0.0646]], "total_site_moment_bohr_magnetons": 0.0, "start_made_by": "relaxation in the learned potential PET-OMat", "start_angstrom": {"symbols": ["Mo", "Mo", "Mo", "Mo", "Mo", "Mo", "Mo", "Mo", "Mo", "Mo", "Mo", "Mo", "Mo", "Mo", "Mo", "Mo", "Mo", "Mo", "Mo", "Mo", "Mo", "Mo", "Mo", "Mo", "Mo", "Mo", "Mo", "Mo", "Mo", "Mo", "Mo", "Mo", "Mo", "Mo", "Mo", "Mo", "Mo", "Mo", "Mo", "Mo", "Mo", "Mo", "Mo", "Mo", "Mo", "Mo", "Mo", "Mo", "Mo", "Mo", "Mo", "Mo", "Mo", "Mo", "Mo", "Mo", "Mo", "Mo", "Mo", "Mo", "Mo", "Mo", "Mo", "Mo", "Mo", "Mo", "Mo", "Mo", "Mo", "Mo", "Mo", "Mo", "Mo", "Mo", "Mo", "Mo", "Mo", "Mo", "Mo", "Mo", "Mo", "Mo", "Mo", "Mo"], "cell": [[9.4533, 0.0, 0.0], [0.0, 7.046074, -0.0], [0.0, -3.053299, 20.233088]], "positions": [[2.997783, 3.640136, 15.778866], [1.420515, 1.489416, 16.31053], [2.972782, -0.55738, 17.06934], [1.408091, 4.330616, 17.81642], [2.986838, 2.212335, 18.487894], [1.411616, 0.116367, 19.184777], [2.984653, -1.9943, 19.892651], [1.409103, 5.977842, 0.371061], [2.987166, 3.867176, 1.078935], [1.411288, 1.771207, 1.775817], [2.983641, -0.347074, 2.447291], [1.397232, 4.540922, 3.194372], [2.996065, 2.494126, 3.953182], [1.422233, 0.343406, 4.484846], [1.345103, -1.209489, 15.034734], [1.476311, 3.193314, 13.77445], [9.368434, 0.974636, 13.608447], [1.586668, -1.137845, 12.573951], [9.403434, 3.758377, 11.776877], [1.529087, 1.619054, 11.233586], [9.423526, -0.430827, 10.546249], [1.545776, 4.414369, 9.717463], [9.406837, 2.364488, 9.030125], [1.525684, 0.225165, 8.486834], [0.011118, 5.121387, 7.689761], [1.490684, 3.008906, 6.655264], [9.354061, 0.790228, 6.489261], [2.920653, 5.193031, 5.228978], [6.148883, 3.640136, 15.778866], [4.571615, 1.489416, 16.31053], [6.123882, -0.55738, 17.06934], [4.559191, 4.330616, 17.81642], [6.137938, 2.212335, 18.487894], [4.562716, 0.116367, 19.184777], [6.135753, -1.9943, 19.892651], [4.560203, 5.977842, 0.371061], [6.138266, 3.867176, 1.078935], [4.562388, 1.771207, 1.775817], [6.134741, -0.347074, 2.447291], [4.548332, 4.540922, 3.194372], [6.147165, 2.494126, 3.953182], [4.573333, 0.343406, 4.484846], [4.496203, -1.209489, 15.034734], [4.627411, 3.193314, 13.77445], [3.066234, 0.974636, 13.608447], [4.737768, -1.137845, 12.573951], [3.101234, 3.758377, 11.776877], [4.680187, 1.619054, 11.233586], [3.121326, -0.430827, 10.546249], [4.696876, 4.414369, 9.717463], [3.104637, 2.364488, 9.030125], [4.676784, 0.225165, 8.486834], [3.162218, 5.121387, 7.689761], [4.641784, 3.008906, 6.655264], [3.051861, 0.790228, 6.489261], [6.071753, 5.193031, 5.228978], [9.299983, 3.640136, 15.778866], [7.722715, 1.489416, 16.31053], [9.274982, -0.55738, 17.06934], [7.710291, 4.330616, 17.81642], [9.289038, 2.212335, 18.487894], [7.713816, 0.116367, 19.184777], [9.286853, -1.9943, 19.892651], [7.711303, 5.977842, 0.371061], [9.289366, 3.867176, 1.078935], [7.713488, 1.771207, 1.775817], [9.285841, -0.347074, 2.447291], [7.699432, 4.540922, 3.194372], [9.298265, 2.494126, 3.953182], [7.724433, 0.343406, 4.484846], [7.647303, -1.209489, 15.034734], [7.778511, 3.193314, 13.77445], [6.217334, 0.974636, 13.608447], [7.888868, -1.137845, 12.573951], [6.252334, 3.758377, 11.776877], [7.831287, 1.619054, 11.233586], [6.272426, -0.430827, 10.546249], [7.847976, 4.414369, 9.717463], [6.255737, 2.364488, 9.030125], [7.827884, 0.225165, 8.486834], [6.313318, 5.121387, 7.689761], [7.792884, 3.008906, 6.655264], [6.202961, 0.790228, 6.489261], [9.222853, 5.193031, 5.228978]]}, "relaxed_by_dft_angstrom": {"symbols": ["Mo", "Mo", "Mo", "Mo", "Mo", "Mo", "Mo", "Mo", "Mo", "Mo", "Mo", "Mo", "Mo", "Mo", "Mo", "Mo", "Mo", "Mo", "Mo", "Mo", "Mo", "Mo", "Mo", "Mo", "Mo", "Mo", "Mo", "Mo", "Mo", "Mo", "Mo", "Mo", "Mo", "Mo", "Mo", "Mo", "Mo", "Mo", "Mo", "Mo", "Mo", "Mo", "Mo", "Mo", "Mo", "Mo", "Mo", "Mo", "Mo", "Mo", "Mo", "Mo", "Mo", "Mo", "Mo", "Mo", "Mo", "Mo", "Mo", "Mo", "Mo", "Mo", "Mo", "Mo", "Mo", "Mo", "Mo", "Mo", "Mo", "Mo", "Mo", "Mo", "Mo", "Mo", "Mo", "Mo", "Mo", "Mo", "Mo", "Mo", "Mo", "Mo", "Mo", "Mo"], "cell": [[9.4533, 0.0, 0.0], [0.0, 7.046074, 0.0], [0.0, -3.053299, 20.233088]], "positions": [[2.954539, 3.603822, 15.80185], [1.395892, 1.450351, 16.31299], [2.915157, -0.58458, 17.067866], [1.364966, 4.325785, 17.814678], [2.950247, 2.198098, 18.488725], [1.375812, 0.106427, 19.184645], [2.944017, -1.994581, 19.902513], [1.368467, 5.978123, 0.361198], [2.951362, 3.877115, 1.079066], [1.374697, 1.785444, 1.774987], [2.940516, -0.342243, 2.449033], [1.339607, 4.568123, 3.195846], [2.971442, 2.533191, 3.950722], [1.378989, 0.37972, 4.461862], [1.226199, -1.214053, 15.004457], [1.498674, 3.257589, 13.785637], [9.393061, 1.011698, 13.588055], [1.709827, -1.13447, 12.574357], [9.481789, 3.753177, 11.771745], [1.596245, 1.622353, 11.228971], [9.508416, -0.436899, 10.548384], [1.630666, 4.420441, 9.715327], [9.473995, 2.361189, 9.034741], [1.604039, 0.230365, 8.491966], [0.134277, 5.118012, 7.689355], [1.515311, 2.971844, 6.675657], [9.376424, 0.725953, 6.478075], [2.801749, 5.197595, 5.259254], [6.105639, 3.603822, 15.80185], [4.546992, 1.450351, 16.31299], [6.066257, -0.58458, 17.067866], [4.516066, 4.325785, 17.814678], [6.101347, 2.198098, 18.488725], [4.526912, 0.106427, 19.184645], [6.095117, -1.994581, 19.902513], [4.519567, 5.978123, 0.361198], [6.102462, 3.877115, 1.079066], [4.525797, 1.785444, 1.774987], [6.091616, -0.342243, 2.449033], [4.490707, 4.568123, 3.195846], [6.122542, 2.533191, 3.950722], [4.530089, 0.37972, 4.461862], [4.377299, -1.214053, 15.004457], [4.649774, 3.257589, 13.785637], [3.090861, 1.011698, 13.588055], [4.860927, -1.13447, 12.574357], [3.179589, 3.753177, 11.771745], [4.747345, 1.622353, 11.228971], [3.206216, -0.436899, 10.548384], [4.781766, 4.420441, 9.715327], [3.171795, 2.361189, 9.034741], [4.755139, 0.230365, 8.491966], [3.285377, 5.118012, 7.689355], [4.666411, 2.971844, 6.675657], [3.074224, 0.725953, 6.478075], [5.952849, 5.197595, 5.259254], [9.256739, 3.603822, 15.80185], [7.698092, 1.450351, 16.31299], [9.217357, -0.58458, 17.067866], [7.667166, 4.325785, 17.814678], [9.252447, 2.198098, 18.488725], [7.678012, 0.106427, 19.184645], [9.246217, -1.994581, 19.902513], [7.670667, 5.978123, 0.361198], [9.253562, 3.877115, 1.079066], [7.676897, 1.785444, 1.774987], [9.242716, -0.342243, 2.449033], [7.641807, 4.568123, 3.195846], [9.273642, 2.533191, 3.950722], [7.681189, 0.37972, 4.461862], [7.528399, -1.214053, 15.004457], [7.800874, 3.257589, 13.785637], [6.241961, 1.011698, 13.588055], [8.012027, -1.13447, 12.574357], [6.330689, 3.753177, 11.771745], [7.898445, 1.622353, 11.228971], [6.357316, -0.436899, 10.548384], [7.932866, 4.420441, 9.715327], [6.322895, 2.361189, 9.034741], [7.906239, 0.230365, 8.491966], [6.436477, 5.118012, 7.689355], [7.817511, 2.971844, 6.675657], [6.225324, 0.725953, 6.478075], [9.103949, 5.197595, 5.259254]]}}, {"cell": "Σ5(210) tilt boundary with one Sc", "site": "in place of one Mo, 0.2 Å from site 2, 16 neighbours at 2.89–3.58 Å and the next at 4.54", "energy_from_the_grain_eV": -0.86, "k_mesh": [4, 5, 2], "energy_eV": -414433.2650600295, "stress_GPa": [[1.201, -0.0132, 0.4032], [-0.0132, 1.7094, 0.6649], [0.4032, 0.6649, -0.9414]], "total_site_moment_bohr_magnetons": 0.0, "start_made_by": "relaxation in the learned potential PET-OMat", "start_angstrom": {"symbols": ["Mo", "Mo", "Mo", "Mo", "Mo", "Mo", "Mo", "Mo", "Mo", "Mo", "Mo", "Mo", "Mo", "Mo", "Mo", "Mo", "Mo", "Mo", "Mo", "Mo", "Mo", "Mo", "Mo", "Mo", "Mo", "Mo", "Mo", "Mo", "Mo", "Mo", "Mo", "Mo", "Mo", "Mo", "Mo", "Mo", "Mo", "Mo", "Mo", "Mo", "Mo", "Mo", "Mo", "Mo", "Mo", "Mo", "Mo", "Mo", "Mo", "Mo", "Mo", "Mo", "Mo", "Sc", "Mo", "Mo", "Mo", "Mo", "Mo", "Mo", "Mo", "Mo", "Mo", "Mo", "Mo", "Mo", "Mo", "Mo", "Mo", "Mo", "Mo", "Mo", "Mo", "Mo", "Mo", "Mo", "Mo", "Mo", "Mo", "Mo", "Mo", "Mo", "Mo", "Mo"], "cell": [[9.4533, 0.0, 0.0], [0.0, 7.046074, 0.0], [0.0, -3.053299, 20.233088]], "positions": [[2.990772, 3.606368, 15.809558], [1.433482, 1.454192, 16.316962], [2.976369, -0.582122, 17.075641], [1.414283, 4.328312, 17.819346], [2.997227, 2.19964, 18.489632], [1.422934, 0.109015, 19.184974], [2.993776, -1.992938, 19.90371], [1.418664, 5.982966, 0.355445], [3.002522, 3.880703, 1.07259], [1.42468, 1.790457, 1.772748], [2.992661, -0.352573, 2.44149], [1.396148, 4.575635, 3.17276], [2.975507, 2.514087, 3.908048], [1.410692, 0.392881, 4.45418], [1.339783, -1.213521, 15.021141], [1.481499, 3.267856, 13.796638], [9.360389, 1.018916, 13.607401], [1.580912, -1.126217, 12.58824], [9.414081, 3.75684, 11.788544], [1.527304, 1.629576, 11.241574], [9.420614, -0.439667, 10.5639], [1.540422, 4.42195, 9.742329], [9.402857, 2.358412, 9.056603], [1.533744, 0.228572, 8.515408], [0.005617, 5.100057, 7.685422], [1.486537, 2.942792, 6.748681], [9.358092, 0.687602, 6.488727], [2.811079, 5.22631, 5.26157], [6.140823, 3.606368, 15.809558], [4.584473, 1.453455, 16.316238], [6.126463, -0.582122, 17.075641], [4.565925, 4.32562, 17.821692], [6.147726, 2.19964, 18.489632], [4.573267, 0.108436, 19.185932], [6.14306, -1.992938, 19.90371], [4.568418, 5.975223, 0.367515], [6.144013, 3.880703, 1.07259], [4.572476, 1.78366, 1.772458], [6.139189, -0.352573, 2.44149], [4.551416, 4.559057, 3.24033], [6.193439, 2.514087, 3.908048], [4.565797, 0.381509, 4.459193], [4.490073, -1.212075, 15.020169], [4.631442, 3.27228, 13.797919], [3.058718, 1.020763, 13.595619], [4.732267, -1.128983, 12.582597], [3.113928, 3.759842, 11.789207], [4.676207, 1.629916, 11.246291], [3.119687, -0.435008, 10.575606], [4.693964, 4.42245, 9.714676], [3.08009, 2.352411, 9.0602], [4.687431, 0.256299, 8.511457], [3.103794, 5.148478, 7.730583], [4.633739, 3.037626, 6.475334], [3.037085, 0.630239, 6.482839], [6.169068, 5.22631, 5.26157], [9.292447, 3.606785, 15.808723], [7.735465, 1.454192, 16.316962], [9.278066, -0.580486, 17.072484], [7.717568, 4.328312, 17.819346], [9.299126, 2.199247, 18.489348], [7.723601, 0.109015, 19.184974], [9.295068, -1.991477, 19.899623], [7.718172, 5.982966, 0.355445], [9.299917, 3.880908, 1.076028], [7.720273, 1.790457, 1.772748], [9.292575, -0.337543, 2.441385], [7.706685, 4.575635, 3.17276], [9.311123, 2.544925, 3.958011], [7.720903, 0.392881, 4.45418], [7.640364, -1.213521, 15.021141], [7.781386, 3.267856, 13.796638], [6.208761, 1.020763, 13.595619], [7.883623, -1.126217, 12.58824], [6.260934, 3.759842, 11.789207], [7.825111, 1.629576, 11.241574], [6.268242, -0.435008, 10.575606], [7.847507, 4.42195, 9.742329], [6.272324, 2.352411, 9.0602], [7.841119, 0.228572, 8.515408], [6.36074, 5.148478, 7.730583], [7.780942, 2.942792, 6.748681], [6.2258, 0.630239, 6.482839], [9.216723, 5.184072, 5.256315]]}, "relaxed_by_dft_angstrom": {"symbols": ["Mo", "Mo", "Mo", "Mo", "Mo", "Mo", "Mo", "Mo", "Mo", "Mo", "Mo", "Mo", "Mo", "Mo", "Mo", "Mo", "Mo", "Mo", "Mo", "Mo", "Mo", "Mo", "Mo", "Mo", "Mo", "Mo", "Mo", "Mo", "Mo", "Mo", "Mo", "Mo", "Mo", "Mo", "Mo", "Mo", "Mo", "Mo", "Mo", "Mo", "Mo", "Mo", "Mo", "Mo", "Mo", "Mo", "Mo", "Mo", "Mo", "Mo", "Mo", "Mo", "Mo", "Sc", "Mo", "Mo", "Mo", "Mo", "Mo", "Mo", "Mo", "Mo", "Mo", "Mo", "Mo", "Mo", "Mo", "Mo", "Mo", "Mo", "Mo", "Mo", "Mo", "Mo", "Mo", "Mo", "Mo", "Mo", "Mo", "Mo", "Mo", "Mo", "Mo", "Mo"], "cell": [[9.4533, 0.0, 0.0], [0.0, 7.046074, 0.0], [0.0, -3.053299, 20.233088]], "positions": [[2.953649, 3.624891, 15.800226], [1.393543, 1.469656, 16.317367], [2.91685, -0.567404, 17.070478], [1.365097, 4.340207, 17.81278], [2.954266, 2.214288, 18.486386], [1.384453, 0.121458, 19.18261], [2.953119, -1.985021, 19.899688], [1.380936, 5.993403, 0.353044], [2.964107, 3.885946, 1.064471], [1.392155, 1.799893, 1.77232], [2.964459, -0.349766, 2.443808], [1.377661, 4.585258, 3.169699], [2.952473, 2.516132, 3.90603], [1.393441, 0.3864, 4.455139], [1.232166, -1.206157, 15.020004], [1.488287, 3.241735, 13.795633], [9.390081, 1.000248, 13.622267], [1.704509, -1.142905, 12.597201], [9.471777, 3.740642, 11.787678], [1.584988, 1.610999, 11.246599], [9.496248, -0.454907, 10.570389], [1.604474, 4.405938, 9.759203], [9.458048, 2.337581, 9.054683], [1.581965, 0.208569, 8.518695], [0.088836, 5.089255, 7.701834], [1.513746, 2.947044, 6.780734], [9.377062, 0.699025, 6.486508], [2.769278, 5.212751, 5.277117], [6.103489, 3.62448, 15.798839], [4.543239, 1.469161, 16.315171], [6.067058, -0.565966, 17.067997], [4.517173, 4.337617, 17.817006], [6.103513, 2.214791, 18.484523], [4.531894, 0.120374, 19.183705], [6.102997, -1.982062, 19.89423], [4.529179, 5.98838, 0.363554], [6.108466, 3.88884, 1.061869], [4.538285, 1.789775, 1.765106], [6.114062, -0.340965, 2.430501], [4.520256, 4.55947, 3.23239], [6.181168, 2.521885, 3.897409], [4.555159, 0.38809, 4.457866], [4.384539, -1.205125, 15.021956], [4.641996, 3.242771, 13.795698], [3.091474, 1.005483, 13.619766], [4.857226, -1.145602, 12.591164], [3.171458, 3.747152, 11.797613], [4.734883, 1.609967, 11.254367], [3.195529, -0.445001, 10.588172], [4.758295, 4.408733, 9.718599], [3.134633, 2.33385, 9.076167], [4.73014, 0.246203, 8.504528], [3.149944, 5.164435, 7.760235], [4.65238, 3.055356, 6.483428], [3.054321, 0.64209, 6.472396], [6.185004, 5.256269, 5.229809], [9.254292, 3.626184, 15.801837], [7.696038, 1.470304, 16.317662], [9.218395, -0.562857, 17.065487], [7.669095, 4.341062, 17.81127], [9.256651, 2.214306, 18.486214], [7.683006, 0.122648, 19.179153], [9.255631, -1.979601, 19.892596], [7.679907, 5.997445, 0.346254], [9.264823, 3.891759, 1.074103], [7.685486, 1.801878, 1.763646], [9.266924, -0.329007, 2.438263], [7.681009, 4.585827, 3.141298], [9.297607, 2.567397, 3.965882], [7.71635, 0.404314, 4.443883], [7.539672, -1.206387, 15.021471], [7.791859, 3.242495, 13.792714], [6.236744, 0.999428, 13.611745], [8.005652, -1.145431, 12.598661], [6.317713, 3.741916, 11.789239], [7.883889, 1.603425, 11.243337], [6.346711, -0.454266, 10.57774], [7.91208, 4.40098, 9.756987], [6.327642, 2.329854, 9.063064], [7.887869, 0.192278, 8.511413], [6.432187, 5.118401, 7.718406], [7.819944, 2.939599, 6.769149], [6.235793, 0.625739, 6.472935], [9.152784, 5.179094, 5.266687]]}}, {"cell": "Σ5(210) tilt boundary with one Sc", "site": "in place of one Mo, 0.2 Å from site 8, with like sites only 2.80 Å apart, 14 neighbours at 2.74–3.30 Å and the next at 4.18", "energy_from_the_grain_eV": -0.419, "k_mesh": [4, 5, 2], "energy_eV": -414432.8136810383, "stress_GPa": [[1.4522, -0.0531, 0.1087], [-0.0531, 1.7449, 0.1051], [0.1087, 0.1051, -1.2804]], "total_site_moment_bohr_magnetons": 0.0, "start_made_by": "relaxation in the learned potential PET-OMat", "start_angstrom": {"symbols": ["Mo", "Mo", "Mo", "Mo", "Mo", "Mo", "Mo", "Mo", "Mo", "Mo", "Mo", "Mo", "Mo", "Mo", "Mo", "Mo", "Mo", "Mo", "Mo", "Mo", "Mo", "Mo", "Sc", "Mo", "Mo", "Mo", "Mo", "Mo", "Mo", "Mo", "Mo", "Mo", "Mo", "Mo", "Mo", "Mo", "Mo", "Mo", "Mo", "Mo", "Mo", "Mo", "Mo", "Mo", "Mo", "Mo", "Mo", "Mo", "Mo", "Mo", "Mo", "Mo", "Mo", "Mo", "Mo", "Mo", "Mo", "Mo", "Mo", "Mo", "Mo", "Mo", "Mo", "Mo", "Mo", "Mo", "Mo", "Mo", "Mo", "Mo", "Mo", "Mo", "Mo", "Mo", "Mo", "Mo", "Mo", "Mo", "Mo", "Mo", "Mo", "Mo", "Mo", "Mo"], "cell": [[9.4533, 0.0, 0.0], [0.0, 7.046074, 0.0], [0.0, -3.053299, 20.233088]], "positions": [[2.960422, 3.572949, 15.831978], [1.403563, 1.418969, 16.316846], [2.924217, -0.627998, 17.098406], [1.374933, 4.283935, 17.834804], [2.961223, 2.149512, 18.500153], [1.387003, 0.058671, 19.197258], [2.956557, -2.048622, 19.917475], [1.380859, 5.919567, 0.370226], [2.961559, 3.8219, 1.085028], [1.387709, 1.71934, 1.777893], [2.956071, -0.401431, 2.452824], [1.36347, 4.50625, 3.205761], [2.983575, 2.467937, 3.931103], [1.392433, 0.297715, 4.475311], [1.231826, -1.20404, 15.025312], [1.496706, 3.324227, 13.812872], [9.392752, 1.06846, 13.607152], [1.691506, -1.066202, 12.616108], [9.471158, 3.813674, 11.780241], [1.599874, 1.687227, 11.270348], [9.492466, -0.327711, 10.574454], [1.646982, 4.546733, 9.798433], [9.451077, 2.496589, 8.880723], [1.627483, 0.289243, 8.498986], [0.115905, 5.223631, 7.763876], [1.525335, 3.027277, 6.196414], [9.379486, 0.677143, 6.481792], [2.864554, 5.177141, 5.267411], [6.11257, 3.574578, 15.832827], [4.555223, 1.416023, 16.319273], [6.072291, -0.627905, 17.098682], [4.526527, 4.283577, 17.834475], [6.113279, 2.149843, 18.500358], [4.539149, 0.060045, 19.194762], [6.10612, -2.049232, 19.918747], [4.532811, 5.91918, 0.369116], [6.116037, 3.821579, 1.085146], [4.53896, 1.724628, 1.77601], [6.107048, -0.403373, 2.456813], [4.514428, 4.511412, 3.196204], [6.132071, 2.464977, 3.930609], [4.540727, 0.319254, 4.476698], [4.380923, -1.207232, 15.021817], [4.651827, 3.308343, 13.811637], [3.089925, 1.063404, 13.565704], [4.843282, -1.066887, 12.597549], [3.174754, 3.821123, 11.807048], [4.734019, 1.696735, 11.249355], [3.194355, -0.3777, 10.565903], [4.768182, 4.492343, 9.737253], [3.159155, 2.428705, 9.065181], [4.743276, 0.289646, 8.505054], [3.23432, 5.187376, 7.733627], [4.647558, 3.0406, 6.796384], [3.076405, 0.78816, 6.480156], [5.972745, 5.171089, 5.275649], [9.263072, 3.575811, 15.834497], [7.706258, 1.418889, 16.318463], [9.224802, -0.626914, 17.100668], [7.677973, 4.283845, 17.835466], [9.26374, 2.148466, 18.50193], [7.690536, 0.058275, 19.198713], [9.257779, -2.05375, 19.91748], [7.683883, 5.919308, 0.37186], [9.26451, 3.817536, 1.092401], [7.688849, 1.718179, 1.781396], [9.256882, -0.41331, 2.466856], [7.661534, 4.505073, 3.211138], [9.28417, 2.445933, 3.925424], [7.691497, 0.290956, 4.482948], [7.536918, -1.204333, 15.027122], [7.802505, 3.319916, 13.813874], [6.24478, 1.061537, 13.565568], [8.001648, -1.066908, 12.618152], [6.315724, 3.820912, 11.808735], [7.865497, 1.686885, 11.271058], [6.341293, -0.38032, 10.563918], [7.884283, 4.552585, 9.79918], [6.302898, 2.427353, 9.066958], [7.859445, 0.289673, 8.49329], [6.442505, 5.17966, 7.724874], [7.753269, 3.012349, 6.203559], [6.211189, 0.78218, 6.479812], [9.145149, 5.132283, 5.311181]]}, "relaxed_by_dft_angstrom": {"symbols": ["Mo", "Mo", "Mo", "Mo", "Mo", "Mo", "Mo", "Mo", "Mo", "Mo", "Mo", "Mo", "Mo", "Mo", "Mo", "Mo", "Mo", "Mo", "Mo", "Mo", "Mo", "Mo", "Sc", "Mo", "Mo", "Mo", "Mo", "Mo", "Mo", "Mo", "Mo", "Mo", "Mo", "Mo", "Mo", "Mo", "Mo", "Mo", "Mo", "Mo", "Mo", "Mo", "Mo", "Mo", "Mo", "Mo", "Mo", "Mo", "Mo", "Mo", "Mo", "Mo", "Mo", "Mo", "Mo", "Mo", "Mo", "Mo", "Mo", "Mo", "Mo", "Mo", "Mo", "Mo", "Mo", "Mo", "Mo", "Mo", "Mo", "Mo", "Mo", "Mo", "Mo", "Mo", "Mo", "Mo", "Mo", "Mo", "Mo", "Mo", "Mo", "Mo", "Mo", "Mo"], "cell": [[9.4533, 0.0, 0.0], [0.0, 7.046074, 0.0], [0.0, -3.053299, 20.233088]], "positions": [[2.9623, 3.549093, 15.839853], [1.403783, 1.402631, 16.313685], [2.908812, -0.643485, 17.100287], [1.365561, 4.272034, 17.840278], [2.951941, 2.13357, 18.503232], [1.376595, 0.044544, 19.195706], [2.944434, -2.064724, 19.9121], [1.369401, 5.907565, 0.37321], [2.945918, 3.802836, 1.085214], [1.371392, 1.699683, 1.777189], [2.945902, -0.411534, 2.449867], [1.359163, 4.489476, 3.19379], [2.956949, 2.432762, 3.923384], [1.386376, 0.264506, 4.486791], [1.217771, -1.221399, 15.020855], [1.512573, 3.330723, 13.818498], [9.399748, 1.078378, 13.590162], [1.710346, -1.039366, 12.623638], [9.487457, 3.82405, 11.778067], [1.610774, 1.707149, 11.268965], [9.510107, -0.313415, 10.56571], [1.677186, 4.564304, 9.80373], [9.451959, 2.517369, 8.867321], [1.635716, 0.293635, 8.494322], [0.13943, 5.233951, 7.750484], [1.514041, 3.086451, 6.133147], [9.376711, 0.714541, 6.499876], [2.878885, 5.187672, 5.232297], [6.115726, 3.550891, 15.839722], [4.554869, 1.394151, 16.317688], [6.057652, -0.644344, 17.098806], [4.517085, 4.273121, 17.841277], [6.101537, 2.134106, 18.501875], [4.52867, 0.046629, 19.190527], [6.090402, -2.066633, 19.915973], [4.522479, 5.904931, 0.37619], [6.098385, 3.803295, 1.085666], [4.525733, 1.710694, 1.778987], [6.097962, -0.415322, 2.463823], [4.511225, 4.493383, 3.209069], [6.115818, 2.424082, 3.929613], [4.528173, 0.295216, 4.499452], [4.356166, -1.230832, 15.012224], [4.672686, 3.309143, 13.816918], [3.095656, 1.072471, 13.574277], [4.854356, -1.048099, 12.592779], [3.18935, 3.852979, 11.817972], [4.752181, 1.722363, 11.257412], [3.214099, -0.35156, 10.574448], [4.792236, 4.510136, 9.74292], [3.169167, 2.46187, 9.074112], [4.749728, 0.306108, 8.516544], [3.278255, 5.217889, 7.736815], [4.648305, 3.084873, 6.810759], [3.070228, 0.870075, 6.504315], [5.990259, 5.167515, 5.2673], [9.266444, 3.555339, 15.839353], [7.707494, 1.401651, 16.318844], [9.210713, -0.641662, 17.101288], [7.667859, 4.273899, 17.842817], [9.251886, 2.132382, 18.503237], [7.677585, 0.045079, 19.199802], [9.242977, -2.070312, 19.913767], [7.671971, 5.906105, 0.378496], [9.246336, 3.799569, 1.091272], [7.674863, 1.699232, 1.785335], [9.245821, -0.422131, 2.470714], [7.666031, 4.48413, 3.210747], [9.266826, 2.409226, 3.930698], [7.680372, 0.251339, 4.501983], [7.522699, -1.221128, 15.019519], [7.817249, 3.328792, 13.82415], [6.258525, 1.069516, 13.545921], [8.010737, -1.043172, 12.617525], [6.331641, 3.852435, 11.819172], [7.886249, 1.707952, 11.269936], [6.360075, -0.363237, 10.560434], [7.903707, 4.577099, 9.810995], [6.318879, 2.449185, 9.072701], [7.874664, 0.297895, 8.489994], [6.463736, 5.199406, 7.718482], [7.72223, 3.042796, 6.149409], [6.195834, 0.810855, 6.499094], [9.168239, 5.150071, 5.282942]]}}, {"cell": "Σ5(210) tilt boundary with one Sc", "site": "in place of one Mo, 0.2 Å from site 7, 14 neighbours at 2.75–3.34 Å and the next at 4.04", "energy_from_the_grain_eV": -0.419, "k_mesh": [4, 5, 2], "energy_eV": -414432.8229825318, "stress_GPa": [[1.5427, 0.1, 0.1485], [0.1, 2.0465, 0.6964], [0.1485, 0.6964, -0.9754]], "total_site_moment_bohr_magnetons": 0.0, "start_made_by": "relaxation in the learned potential PET-OMat", "start_angstrom": {"symbols": ["Mo", "Mo", "Mo", "Mo", "Mo", "Mo", "Mo", "Mo", "Mo", "Mo", "Mo", "Mo", "Sc", "Mo", "Mo", "Mo", "Mo", "Mo", "Mo", "Mo", "Mo", "Mo", "Mo", "Mo", "Mo", "Mo", "Mo", "Mo", "Mo", "Mo", "Mo", "Mo", "Mo", "Mo", "Mo", "Mo", "Mo", "Mo", "Mo", "Mo", "Mo", "Mo", "Mo", "Mo", "Mo", "Mo", "Mo", "Mo", "Mo", "Mo", "Mo", "Mo", "Mo", "Mo", "Mo", "Mo", "Mo", "Mo", "Mo", "Mo", "Mo", "Mo", "Mo", "Mo", "Mo", "Mo", "Mo", "Mo", "Mo", "Mo", "Mo", "Mo", "Mo", "Mo", "Mo", "Mo", "Mo", "Mo", "Mo", "Mo", "Mo", "Mo", "Mo", "Mo"], "cell": [[9.4533, 0.0, 0.0], [0.0, 7.046074, 0.0], [0.0, -3.053299, 20.233088]], "positions": [[2.954911, 3.617593, 15.802457], [1.394689, 1.462565, 16.309114], [2.91621, -0.567542, 17.061106], [1.367734, 4.344903, 17.808055], [2.952684, 2.21344, 18.486972], [1.378928, 0.126625, 19.169415], [2.946957, -1.97234, 19.894157], [1.37364, 6.001303, 0.333141], [2.954628, 3.895312, 1.084192], [1.361856, 1.797384, 1.751483], [2.943174, -0.290246, 2.446188], [1.317566, 4.63567, 3.129156], [2.990532, 2.600032, 4.103931], [1.350039, 0.363519, 4.475261], [1.2228, -1.207116, 15.00474], [1.499458, 3.252433, 13.793317], [9.393652, 1.008272, 13.608084], [1.717004, -1.149482, 12.585068], [9.48379, 3.738248, 11.783438], [1.596491, 1.601407, 11.249394], [9.509341, -0.454253, 10.565227], [1.630008, 4.402828, 9.740064], [9.475505, 2.340682, 9.058094], [1.602656, 0.199161, 8.513815], [0.122323, 5.104189, 7.703459], [1.498493, 2.948497, 6.813933], [9.375163, 0.728926, 6.494294], [2.801421, 5.235341, 5.254493], [6.107225, 3.618671, 15.801856], [4.548568, 1.462102, 16.308813], [6.068293, -0.571678, 17.069149], [4.516499, 4.34518, 17.806984], [6.104279, 2.21608, 18.481284], [4.530324, 0.126905, 19.169014], [6.095434, -1.977444, 19.905812], [4.521887, 6.002027, 0.330407], [6.113336, 3.892816, 1.05778], [4.551986, 1.797264, 1.749192], [6.097365, -0.341002, 2.443607], [4.529385, 4.646751, 3.117482], [6.135754, 2.534341, 3.924565], [4.56243, 0.362253, 4.480067], [4.37867, -1.20769, 15.003474], [4.65053, 3.251517, 13.79282], [3.092107, 1.005538, 13.613616], [4.867633, -1.15013, 12.582399], [3.182004, 3.733222, 11.783942], [4.74828, 1.600847, 11.245723], [3.209285, -0.464111, 10.56169], [4.782656, 4.401259, 9.734717], [3.172884, 2.319998, 9.06669], [4.755691, 0.193709, 8.506701], [3.280826, 5.062243, 7.693786], [4.695109, 2.935333, 6.805439], [3.07131, 0.636307, 6.486612], [5.902852, 5.179785, 5.256094], [9.255896, 3.618583, 15.802354], [7.698383, 1.459039, 16.307873], [9.217891, -0.571521, 17.069602], [7.668827, 4.337383, 17.805731], [9.2547, 2.215829, 18.482449], [7.681317, 0.122455, 19.175382], [9.251685, -1.977196, 19.905551], [7.674659, 5.993781, 0.355015], [9.252243, 3.892905, 1.061694], [7.682641, 1.80692, 1.770967], [9.24367, -0.340702, 2.443277], [7.646101, 4.582046, 3.201542], [9.278902, 2.533525, 3.925591], [7.683653, 0.376574, 4.4688], [7.527584, -1.205437, 15.002252], [7.801246, 3.253564, 13.793184], [6.243015, 1.007467, 13.605245], [8.016411, -1.149521, 12.582537], [6.332216, 3.737012, 11.782568], [7.898431, 1.605885, 11.245612], [6.360483, -0.455422, 10.560989], [7.931287, 4.405224, 9.729609], [6.325251, 2.339323, 9.055789], [7.90719, 0.213594, 8.504963], [6.440583, 5.100295, 7.695892], [7.823341, 2.962904, 6.678822], [6.232261, 0.722783, 6.492742], [9.147106, 5.197699, 5.249976]]}, "relaxed_by_dft_angstrom": {"symbols": ["Mo", "Mo", "Mo", "Mo", "Mo", "Mo", "Mo", "Mo", "Mo", "Mo", "Mo", "Mo", "Sc", "Mo", "Mo", "Mo", "Mo", "Mo", "Mo", "Mo", "Mo", "Mo", "Mo", "Mo", "Mo", "Mo", "Mo", "Mo", "Mo", "Mo", "Mo", "Mo", "Mo", "Mo", "Mo", "Mo", "Mo", "Mo", "Mo", "Mo", "Mo", "Mo", "Mo", "Mo", "Mo", "Mo", "Mo", "Mo", "Mo", "Mo", "Mo", "Mo", "Mo", "Mo", "Mo", "Mo", "Mo", "Mo", "Mo", "Mo", "Mo", "Mo", "Mo", "Mo", "Mo", "Mo", "Mo", "Mo", "Mo", "Mo", "Mo", "Mo", "Mo", "Mo", "Mo", "Mo", "Mo", "Mo", "Mo", "Mo", "Mo", "Mo", "Mo", "Mo"], "cell": [[9.4533, 0.0, 0.0], [0.0, 7.046074, 0.0], [0.0, -3.053299, 20.233088]], "positions": [[2.948164, 3.628879, 15.798135], [1.385423, 1.468969, 16.302691], [2.905744, -0.561333, 17.057975], [1.356634, 4.346092, 17.80674], [2.939714, 2.216433, 18.48372], [1.36707, 0.127106, 19.167534], [2.935903, -1.975989, 19.887061], [1.362309, 5.999219, 0.337836], [2.94306, 3.884935, 1.086412], [1.354049, 1.78914, 1.75163], [2.937839, -0.293544, 2.450271], [1.313595, 4.62048, 3.137929], [3.003621, 2.595433, 4.124396], [1.353846, 0.338902, 4.478042], [1.214682, -1.20649, 15.003756], [1.500088, 3.24325, 13.789283], [9.39665, 1.007552, 13.62802], [1.73525, -1.152447, 12.590315], [9.49433, 3.73727, 11.782863], [1.612232, 1.59739, 11.250885], [9.526487, -0.451033, 10.568133], [1.645038, 4.407664, 9.754265], [9.491621, 2.341033, 9.058992], [1.610554, 0.20004, 8.516679], [0.125062, 5.125204, 7.719016], [1.516157, 2.997468, 6.841212], [9.382683, 0.770578, 6.480175], [2.805335, 5.246824, 5.255975], [6.101349, 3.62797, 15.79958], [4.538781, 1.467373, 16.304161], [6.05562, -0.567141, 17.070635], [4.502303, 4.346896, 17.803028], [6.091187, 2.215935, 18.480899], [4.517548, 0.126366, 19.166036], [6.084482, -1.981287, 19.899727], [4.509859, 6.002375, 0.327742], [6.103477, 3.886854, 1.052977], [4.540009, 1.790172, 1.746984], [6.090078, -0.347236, 2.439983], [4.521785, 4.643213, 3.101209], [6.127843, 2.527936, 3.927107], [4.561659, 0.332339, 4.485205], [4.370502, -1.208521, 14.999336], [4.659337, 3.242053, 13.788144], [3.094681, 1.000838, 13.637959], [4.887768, -1.152957, 12.582404], [3.195884, 3.731467, 11.787135], [4.762834, 1.594403, 11.242494], [3.226335, -0.463888, 10.561957], [4.795263, 4.397269, 9.73745], [3.186994, 2.316355, 9.064615], [4.764203, 0.182061, 8.497761], [3.273048, 5.072813, 7.712107], [4.724013, 2.953278, 6.815076], [3.068508, 0.667165, 6.476718], [5.909331, 5.163229, 5.249394], [9.249795, 3.627713, 15.801104], [7.69102, 1.460161, 16.29673], [9.210251, -0.568324, 17.071889], [7.656257, 4.339332, 17.80427], [9.243575, 2.215698, 18.483377], [7.669417, 0.126963, 19.173311], [9.239313, -1.981225, 19.901882], [7.662961, 5.992464, 0.353421], [9.241312, 3.886675, 1.060289], [7.671383, 1.804989, 1.76468], [9.237522, -0.348167, 2.439566], [7.641887, 4.578955, 3.197709], [9.277811, 2.528241, 3.925999], [7.685957, 0.371286, 4.46228], [7.520104, -1.19811, 15.000141], [7.803227, 3.253266, 13.790939], [6.244988, 1.00442, 13.60947], [8.031256, -1.148518, 12.589608], [6.346162, 3.734446, 11.777605], [7.911329, 1.602446, 11.243843], [6.374585, -0.45662, 10.554162], [7.946952, 4.407076, 9.726254], [6.342168, 2.331528, 9.050533], [7.916605, 0.214559, 8.491015], [6.434634, 5.094538, 7.691582], [7.847232, 2.971559, 6.691432], [6.244335, 0.723227, 6.482538], [9.111369, 5.1895, 5.254377]]}}], "run_times": ["r²SCAN equation of state in the DFT code (1 atoms): 13 s on 16 vCPUs (Intel Xeon).", "vibrations with the learned potential PET-OMat (128 atoms): 84 s on 16 vCPUs (AMD EPYC).", "search for sites, and vibrations, with the learned potential PET-OMat, 4 runs (84 to 128 atoms): 94 to 242 s each on 16 vCPUs (AMD EPYC, Intel Xeon).", "r²SCAN relaxation, 10 runs (84 to 128 atoms): 46 to 699 s each on 16 vCPUs (AMD EPYC, Intel Xeon).", "search for the boundary's structure with the learned potential PET-OMat, 3 runs (84 to 108 atoms): 34 to 50 s each on 16 vCPUs (AMD EPYC).", "r²SCAN relaxation, 4 runs (96 atoms): 144 to 522 s each on 60 vCPUs (AMD EPYC)."]}